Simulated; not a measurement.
{"series": "Added O atoms in amorphous InGaZnO₄ of low density (5.24 g/cm³)", "what_changes": "the site", "about": "These values are gathered from the members' own records, and the series may have further members that aren't given here. A pair of members is compared in the methods that have both. The methods disagree on it if two put it in opposite orders, each by more than any stated margin, and it's otherwise too close to tell if one is within that margin. Signs are counted likewise. A percentage is null where the mean size is within the margin. Agreement between methods doesn't show that they're right.", "quantities": [{"quantity": "the barrier of the lowest hop found at charge −2 (the spare oxide ion moves on), in eV", "methods_and_checks": ["Plane-wave PAW DFT in our DFT code, in periodic amorphous cells of about 72 metal atoms that a learned potential quenched and r²SCAN relaxed. r²SCAN found the structures, and the hybrids are single points there. DD-PBE0 has 1/ε∞ of exact exchange, and HISS is a double range-separated hybrid. Each site is an O that was chosen at random, apart from its cell's others. \"HSE06, relaxed\" is no single point, but has each structure converged again in HSE06. At each charge DFT relaxed starting structures about the site. Where a first round of those gave a form of the wanted sort, with an even number of electrons, a learned potential proposed more. The lowest form of that sort was taken, which needn't be the lowest in the cell. Where hops were searched, it then settled, step by step, into any lower minimum that it reaches with its charge kept, either over less than 0.2 eV or, if that minimum is no hop away, by a way no higher than its lowest hop. The film wasn't annealed about it. At −2 the added O is an oxide ion like the rest, and is taken to be the one that is left over when all O are matched to the perfect film's sites by the least movement. At 0 two O are bonded, as a peroxide. The first starts lay within about 3.5 Å of the chosen O, and were followed wherever they relaxed to. The charge −1, which has one hole within 4.2 Å of the added O, was searched from their forms. A single hole counts as trapped if two atoms have at least 0.45 of its spin in r²SCAN, by Hirshfeld's moments. r²SCAN tends to spread a hole, and to distort the film too little about it. It may find none where a hybrid would, and the hybrids' single points may bind one too weakly. That, or a missed form, would make the correlation energy U too low. So a hole was also relaxed in HSE06 directly, with the metals pushed back from one O near the defect, and the spin set there. It began from r²SCAN's lowest minimum, or from the form with no hole, and r²SCAN's starts may include its result. In \"HSE06, relaxed\", levels and comparisons between sites take the lower of the two forms, unless that hole went over 4.2 Å away. Where it's over 0.1 eV the lower, those comparisons leave out the other methods' values that involve this charge, as a film's means always do. They leave out those values in every method where HSE06's hole didn't stay at the defect, and r²SCAN's lies over 0.2 eV above one that spread or went elsewhere. A hop moves the defect by over 1.5 Å, or changes which anions are bonded to each other. It keeps its charge all the way, and in r²SCAN has a barrier back of at least 0.15 eV. Ways on which the charge leaves for a band weren't aimed at, and don't count. An oxide ion often moves by pushing on the next, so any O within 3 Å of it may make that move. But where the spare's own place moves no more than 1.5 Å, it's called a rearrangement, and isn't ranked among the ion's hops. A peroxide's paths were searched without spin, so a lower one on which its two holes part would be missed. A hop's barrier is r²SCAN's highest saddle over the start, with no zero-point energy or correction for images. Where it has several, those within 0.1 eV of that one were tested too, and some lower ones, as where its prefactor is large. So was every saddle at which a peroxide's bond is over 1.6 Å long, or shared with a third O, as the hybrids raise those. Its rate adds the waiting time over any of them that lengthens the wait by a quarter or more in some method. An untested one may still be the slowest. A rate is along that one way, and counts no time in any minimum but the start. A hop's end may fall further. A single hop may be undone, so these aren't the activation energies of diffusion. A hop is a site's lowest of its sort in r²SCAN, even where the defect would sooner ionise. A site has no value where none of that sort was converged, and may have none where its search suggests a lower one, so those that have one needn't be typical. Nor has it one in a method in which the hop is shallow, with a filled level at its start or a counted saddle over the conduction edge or within 0.3 eV of it. Of a site's hops that end with the same sort of bonds among anions, only the lowest counts, and none does where a lower way was left unjoined. At 14 sites of seven such defects in two compositions, r²SCAN's search was repeated with about twice the starts and paths. Two, of F and Cl in an O's place, found lower starts and hadn't ended. Of the others' 14 lowest barriers, eight stayed within 0.05 eV, and six fell, by 3 to 23%, so a lower hop is often missed. Converged again in cells four times as large, in r²SCAN at the lower cutoff, 13 barriers moved by 0.06 eV (root mean square; 4% of their mean), and one of them by about 20%. Another, which moves 26 atoms, didn't converge there. At the same structures, 94 r²SCAN barriers, none of them O₂'s, differed in VASP by 0.05 eV (root mean square; 4% of their mean), and the oxide ion's by 9%. Against the RPA at the same structures, 131 barriers of F, Cl, N₂ and the oxide ion differed by 8% in r²SCAN, 4% in HSE06, 5% in DD-PBE0 and 14% in HISS (root mean squares, over their mean of 1.3 eV). But 31 of a peroxide were on average 5% under the RPA's in r²SCAN, and 28% over it in HSE06, 33% in DD-PBE0 and 55% in HISS. These defects' prefactors weren't tested, and nor was the harmonic approximation. We know of no measured barrier or rate that is surely this defect's, so these values are unchecked."], "members": [{"member": "cell 1, site 110", "note": "Its own metals are InZn2.", "r²SCAN": 0.85, "HSE06": 0.98, "DD-PBE0": 1.04, "HISS": 1.15}, {"member": "cell 1, site 167", "note": "Its own metals are InGaZn2. It starts from a lower form than the first search's, into which it settled.", "r²SCAN": 1.02, "HSE06": 1.19, "DD-PBE0": 1.24, "HISS": 1.29, "HSE06, relaxed": 1.19}, {"member": "cell 2, site 117", "note": "Its own metals are In2GaZn.", "HSE06": 0.79, "DD-PBE0": 0.85, "HISS": 0.9, "HSE06, relaxed": 0.77}, {"member": "cell 2, site 87", "note": "Its own metals are InGa3.", "r²SCAN": 0.27, "HSE06": 0.24, "DD-PBE0": 0.22, "HISS": 0.16, "HSE06, relaxed": 0.25}, {"member": "cell 3, site 140", "note": "Its own metals are Ga3.", "r²SCAN": 0.78, "HSE06": 1.01, "DD-PBE0": 1.12, "HISS": 1.34, "HSE06, relaxed": 1.02}, {"member": "cell 3, site 156", "note": "Its own metals are InGa2.", "r²SCAN": 0.75, "HSE06": 0.8, "DD-PBE0": 0.81, "HISS": 0.84, "HSE06, relaxed": 0.8}, {"member": "cell 4, site 124", "note": "Its own metals are In2GaZn. It starts from a lower form than the first search's, into which it settled.", "r²SCAN": 1.01, "HSE06": 0.95, "DD-PBE0": 0.92, "HISS": 0.91}, {"member": "cell 4, site 93", "note": "Its own metals are InZn3. It starts from a lower form than the first search's, into which it settled.", "r²SCAN": 0.8, "HSE06": 0.86, "DD-PBE0": 0.88, "HISS": 0.97, "HSE06, relaxed": 0.88}, {"member": "cell 5, site 109", "note": "Its own metals are InGaZn.", "r²SCAN": 1.22, "HSE06": 1.3, "DD-PBE0": 1.33, "HISS": 1.41, "HSE06, relaxed": 1.32}, {"member": "cell 5, site 151", "note": "Its own metals are InGaZn.", "r²SCAN": 1.22, "HSE06": 1.3, "DD-PBE0": 1.33, "HISS": 1.41, "HSE06, relaxed": 1.32}, {"member": "cell 6, site 159", "note": "Its own metals are GaZn2.", "HSE06": 1.67, "DD-PBE0": 1.7, "HISS": 1.79, "HSE06, relaxed": 1.68}, {"member": "cell 6, site 94", "note": "Its own metals are Ga2Zn.", "r²SCAN": 1.23, "HSE06": 1.17, "DD-PBE0": 1.17, "HISS": 1.17, "HSE06, relaxed": 1.19}, {"member": "cell 7, site 142", "note": "Its own metals are In2Zn2. It starts from a lower form than the first search's, into which it settled.", "r²SCAN": 1.05, "HSE06": 1.26, "DD-PBE0": 1.39, "HISS": 1.62}, {"member": "cell 7, site 77", "note": "Its own metals are In2Zn2.", "r²SCAN": 0.64, "HSE06": 0.65, "DD-PBE0": 0.7, "HISS": 0.75, "HSE06, relaxed": 0.65}, {"member": "cell 8, site 117", "note": "Its own metals are InZn2.", "r²SCAN": 1.0, "HSE06": 1.01, "DD-PBE0": 0.99, "HISS": 1.0, "HSE06, relaxed": 1.01}, {"member": "cell 8, site 75", "note": "Its own metals are InGa2. It starts from a lower form than the first search's, into which it settled.", "r²SCAN": 0.21, "HSE06": 0.23, "DD-PBE0": 0.23, "HISS": 0.2, "HSE06, relaxed": 0.25}], "agreement": {"margin": 0.05, "all methods": {"on_each_member's_sign": {"agree": 16, "disagree": 0}, "on_each_pair's_order": {"agree": 89, "disagree": 11, "too_close_to_tell": 20}}, "DD-PBE0 against HSE06": {"on_each_member's_sign": {"agree": 16, "disagree": 0}, "on_each_pair's_order": {"agree": 107, "disagree": 0, "too_close_to_tell": 13}, "mean_difference": 0.0319, "mean_absolute_difference_as_percent_of_the_mean_size": 4.2, "mean_absolute_difference_in_changes_between_members_as_percent_of_their_mean_size": 11.9}, "HISS against HSE06": {"on_each_member's_sign": {"agree": 16, "disagree": 0}, "on_each_pair's_order": {"agree": 104, "disagree": 2, "too_close_to_tell": 14}, "mean_difference": 0.0938, "mean_absolute_difference_as_percent_of_the_mean_size": 11.8, "mean_absolute_difference_in_changes_between_members_as_percent_of_their_mean_size": 31.1}, "r²SCAN against HSE06": {"on_each_member's_sign": {"agree": 14, "disagree": 0}, "on_each_pair's_order": {"agree": 68, "disagree": 2, "too_close_to_tell": 21}, "mean_difference": -0.0643, "mean_absolute_difference_as_percent_of_the_mean_size": 9.3, "mean_absolute_difference_in_changes_between_members_as_percent_of_their_mean_size": 27.9}, "HSE06, relaxed against HSE06": {"on_each_member's_sign": {"agree": 13, "disagree": 0}, "on_each_pair's_order": {"agree": 73, "disagree": 0, "too_close_to_tell": 5}, "mean_difference": 0.00846, "mean_absolute_difference_as_percent_of_the_mean_size": 1.2, "mean_absolute_difference_in_changes_between_members_as_percent_of_their_mean_size": 2.8}}}, {"quantity": "the barrier of the lowest hop found at charge 0 (the O–O bond passes to another pair of O), in eV", "methods_and_checks": ["Plane-wave PAW DFT in our DFT code, in periodic amorphous cells of about 72 metal atoms that a learned potential quenched and r²SCAN relaxed. r²SCAN found the structures, and the hybrids are single points there. DD-PBE0 has 1/ε∞ of exact exchange, and HISS is a double range-separated hybrid. Each site is an O that was chosen at random, apart from its cell's others. \"HSE06, relaxed\" is no single point, but has each structure converged again in HSE06. At each charge DFT relaxed starting structures about the site. Where a first round of those gave a form of the wanted sort, with an even number of electrons, a learned potential proposed more. The lowest form of that sort was taken, which needn't be the lowest in the cell. Where hops were searched, it then settled, step by step, into any lower minimum that it reaches with its charge kept, either over less than 0.2 eV or, if that minimum is no hop away, by a way no higher than its lowest hop. The film wasn't annealed about it. At −2 the added O is an oxide ion like the rest, and is taken to be the one that is left over when all O are matched to the perfect film's sites by the least movement. At 0 two O are bonded, as a peroxide. The first starts lay within about 3.5 Å of the chosen O, and were followed wherever they relaxed to. The charge −1, which has one hole within 4.2 Å of the added O, was searched from their forms. A single hole counts as trapped if two atoms have at least 0.45 of its spin in r²SCAN, by Hirshfeld's moments. r²SCAN tends to spread a hole, and to distort the film too little about it. It may find none where a hybrid would, and the hybrids' single points may bind one too weakly. That, or a missed form, would make the correlation energy U too low. So a hole was also relaxed in HSE06 directly, with the metals pushed back from one O near the defect, and the spin set there. It began from r²SCAN's lowest minimum, or from the form with no hole, and r²SCAN's starts may include its result. In \"HSE06, relaxed\", levels and comparisons between sites take the lower of the two forms, unless that hole went over 4.2 Å away. Where it's over 0.1 eV the lower, those comparisons leave out the other methods' values that involve this charge, as a film's means always do. They leave out those values in every method where HSE06's hole didn't stay at the defect, and r²SCAN's lies over 0.2 eV above one that spread or went elsewhere. A hop moves the defect by over 1.5 Å, or changes which anions are bonded to each other. It keeps its charge all the way, and in r²SCAN has a barrier back of at least 0.15 eV. Ways on which the charge leaves for a band weren't aimed at, and don't count. An oxide ion often moves by pushing on the next, so any O within 3 Å of it may make that move. But where the spare's own place moves no more than 1.5 Å, it's called a rearrangement, and isn't ranked among the ion's hops. A peroxide's paths were searched without spin, so a lower one on which its two holes part would be missed. A hop's barrier is r²SCAN's highest saddle over the start, with no zero-point energy or correction for images. Where it has several, those within 0.1 eV of that one were tested too, and some lower ones, as where its prefactor is large. So was every saddle at which a peroxide's bond is over 1.6 Å long, or shared with a third O, as the hybrids raise those. Its rate adds the waiting time over any of them that lengthens the wait by a quarter or more in some method. An untested one may still be the slowest. A rate is along that one way, and counts no time in any minimum but the start. A hop's end may fall further. A single hop may be undone, so these aren't the activation energies of diffusion. A hop is a site's lowest of its sort in r²SCAN, even where the defect would sooner ionise. A site has no value where none of that sort was converged, and may have none where its search suggests a lower one, so those that have one needn't be typical. Nor has it one in a method in which the hop is shallow, with a filled level at its start or a counted saddle over the conduction edge or within 0.3 eV of it. Of a site's hops that end with the same sort of bonds among anions, only the lowest counts, and none does where a lower way was left unjoined. At 14 sites of seven such defects in two compositions, r²SCAN's search was repeated with about twice the starts and paths. Two, of F and Cl in an O's place, found lower starts and hadn't ended. Of the others' 14 lowest barriers, eight stayed within 0.05 eV, and six fell, by 3 to 23%, so a lower hop is often missed. Converged again in cells four times as large, in r²SCAN at the lower cutoff, 13 barriers moved by 0.06 eV (root mean square; 4% of their mean), and one of them by about 20%. Another, which moves 26 atoms, didn't converge there. At the same structures, 94 r²SCAN barriers, none of them O₂'s, differed in VASP by 0.05 eV (root mean square; 4% of their mean), and the oxide ion's by 9%. Against the RPA at the same structures, 131 barriers of F, Cl, N₂ and the oxide ion differed by 8% in r²SCAN, 4% in HSE06, 5% in DD-PBE0 and 14% in HISS (root mean squares, over their mean of 1.3 eV). But 31 of a peroxide were on average 5% under the RPA's in r²SCAN, and 28% over it in HSE06, 33% in DD-PBE0 and 55% in HISS. These defects' prefactors weren't tested, and nor was the harmonic approximation. We know of no measured barrier or rate that is surely this defect's, so these values are unchecked."], "members": [{"member": "cell 1, site 110", "note": "With electrons at the conduction edge, in some method it may sooner change its charge.", "r²SCAN": 1.18, "HSE06": 1.51, "DD-PBE0": 1.62, "HISS": 1.8, "HSE06, relaxed": 1.52}, {"member": "cell 1, site 167", "note": "With electrons at the conduction edge, in some method it may sooner change its charge.", "r²SCAN": 1.21, "HSE06": 1.74, "DD-PBE0": 1.9, "HISS": 2.14, "HSE06, relaxed": 1.69}, {"member": "cell 2, site 117", "note": "With electrons at the conduction edge, in some method it may sooner change its charge.", "r²SCAN": 0.52, "HSE06": 0.99, "DD-PBE0": 1.14, "HISS": 1.42, "HSE06, relaxed": 0.99}, {"member": "cell 2, site 87", "note": "With electrons at the conduction edge, in some method it may sooner change its charge.", "r²SCAN": 0.91, "HSE06": 1.24, "DD-PBE0": 1.33, "HISS": 1.52, "HSE06, relaxed": 1.24}, {"member": "cell 3, site 140", "note": "With electrons at the conduction edge, in some method it may sooner change its charge.", "r²SCAN": 1.29, "HSE06": 1.58, "DD-PBE0": 1.69, "HISS": 1.86, "HSE06, relaxed": 1.59}, {"member": "cell 3, site 156", "note": "With electrons at the conduction edge, in some method it may sooner change its charge.", "r²SCAN": 0.94, "HSE06": 1.43, "DD-PBE0": 1.57, "HISS": 1.77, "HSE06, relaxed": 1.43}, {"member": "cell 4, site 124", "note": "With electrons at the conduction edge, in some method it may sooner change its charge.", "r²SCAN": 1.28, "HSE06": 1.72, "DD-PBE0": 1.86, "HISS": 2.09, "HSE06, relaxed": 1.71}, {"member": "cell 4, site 93", "note": "With electrons at the conduction edge, in some method it may sooner change its charge.", "r²SCAN": 0.69, "HSE06": 1.1, "DD-PBE0": 1.21, "HISS": 1.39, "HSE06, relaxed": 1.1}, {"member": "cell 5, site 109", "note": "With electrons at the conduction edge, in some method it may sooner change its charge.", "r²SCAN": 0.97, "HSE06": 1.5, "DD-PBE0": 1.65, "HISS": 1.88, "HSE06, relaxed": 1.49}, {"member": "cell 5, site 151", "note": "With electrons at the conduction edge, in some method it may sooner change its charge.", "r²SCAN": 1.09, "HSE06": 1.36, "DD-PBE0": 1.46, "HISS": 1.58, "HSE06, relaxed": 1.35}, {"member": "cell 6, site 159", "note": "With electrons at the conduction edge, in some method it may sooner change its charge.", "r²SCAN": 0.82, "HSE06": 1.21, "DD-PBE0": 1.32, "HISS": 1.5, "HSE06, relaxed": 1.25}, {"member": "cell 6, site 94", "note": "With electrons at the conduction edge, in some method it may sooner change its charge.", "r²SCAN": 1.15, "HSE06": 1.59, "DD-PBE0": 1.72, "HISS": 1.92, "HSE06, relaxed": 1.59}, {"member": "cell 7, site 142", "note": "With electrons at the conduction edge, in some method it may sooner change its charge.", "r²SCAN": 1.57, "HSE06": 2.12, "DD-PBE0": 2.26, "HISS": 2.51, "HSE06, relaxed": 2.08}, {"member": "cell 7, site 77", "note": "With electrons at the conduction edge, in some method it may sooner change its charge.", "r²SCAN": 0.83, "HSE06": 1.25, "DD-PBE0": 1.37, "HISS": 1.54, "HSE06, relaxed": 1.25}, {"member": "cell 8, site 117", "note": "With electrons at the conduction edge, in some method it may sooner change its charge.", "r²SCAN": 1.03, "HSE06": 1.43, "DD-PBE0": 1.57, "HISS": 1.79, "HSE06, relaxed": 1.42}, {"member": "cell 8, site 75", "note": "With electrons at the conduction edge, in some method it may sooner change its charge.", "r²SCAN": 1.25, "HSE06": 1.65, "DD-PBE0": 1.76, "HISS": 1.91, "HSE06, relaxed": 1.64}], "agreement": {"margin": 0.05, "all methods": {"on_each_member's_sign": {"agree": 16, "disagree": 0}, "on_each_pair's_order": {"agree": 92, "disagree": 7, "too_close_to_tell": 21}}, "HSE06 against r²SCAN": {"on_each_member's_sign": {"agree": 16, "disagree": 0}, "on_each_pair's_order": {"agree": 100, "disagree": 5, "too_close_to_tell": 15}, "mean_difference": 0.418, "mean_absolute_difference_as_percent_of_the_mean_size": 40.0, "mean_absolute_difference_in_changes_between_members_as_percent_of_their_mean_size": 32.7}, "DD-PBE0 against r²SCAN": {"on_each_member's_sign": {"agree": 16, "disagree": 0}, "on_each_pair's_order": {"agree": 96, "disagree": 5, "too_close_to_tell": 19}, "mean_difference": 0.544, "mean_absolute_difference_as_percent_of_the_mean_size": 52.0, "mean_absolute_difference_in_changes_between_members_as_percent_of_their_mean_size": 39.9}, "HISS against r²SCAN": {"on_each_member's_sign": {"agree": 16, "disagree": 0}, "on_each_pair's_order": {"agree": 92, "disagree": 7, "too_close_to_tell": 21}, "mean_difference": 0.743, "mean_absolute_difference_as_percent_of_the_mean_size": 71.1, "mean_absolute_difference_in_changes_between_members_as_percent_of_their_mean_size": 53.3}, "HSE06, relaxed against r²SCAN": {"on_each_member's_sign": {"agree": 16, "disagree": 0}, "on_each_pair's_order": {"agree": 99, "disagree": 5, "too_close_to_tell": 16}, "mean_difference": 0.413, "mean_absolute_difference_as_percent_of_the_mean_size": 39.5, "mean_absolute_difference_in_changes_between_members_as_percent_of_their_mean_size": 29.0}}}, {"quantity": "the level (0/−2) from the conduction edge, in eV", "methods_and_checks": ["Plane-wave PAW DFT in our DFT code, in periodic amorphous cells of about 72 metal atoms that a learned potential quenched and r²SCAN relaxed. r²SCAN found the structures, and the hybrids are single points there. DD-PBE0 has 1/ε∞ of exact exchange, and HISS is a double range-separated hybrid. Each site is an O that was chosen at random, apart from its cell's others. \"HSE06, relaxed\" is no single point, but has each structure converged again in HSE06. At each charge DFT relaxed starting structures about the site. Where a first round of those gave a form of the wanted sort, with an even number of electrons, a learned potential proposed more. The lowest form of that sort was taken, which needn't be the lowest in the cell. Where hops were searched, it then settled, step by step, into any lower minimum that it reaches with its charge kept, either over less than 0.2 eV or, if that minimum is no hop away, by a way no higher than its lowest hop. The film wasn't annealed about it. At −2 the added O is an oxide ion like the rest, and is taken to be the one that is left over when all O are matched to the perfect film's sites by the least movement. At 0 two O are bonded, as a peroxide. The first starts lay within about 3.5 Å of the chosen O, and were followed wherever they relaxed to. The charge −1, which has one hole within 4.2 Å of the added O, was searched from their forms. A single hole counts as trapped if two atoms have at least 0.45 of its spin in r²SCAN, by Hirshfeld's moments. r²SCAN tends to spread a hole, and to distort the film too little about it. It may find none where a hybrid would, and the hybrids' single points may bind one too weakly. That, or a missed form, would make the correlation energy U too low. So a hole was also relaxed in HSE06 directly, with the metals pushed back from one O near the defect, and the spin set there. It began from r²SCAN's lowest minimum, or from the form with no hole, and r²SCAN's starts may include its result. In \"HSE06, relaxed\", levels and comparisons between sites take the lower of the two forms, unless that hole went over 4.2 Å away. Where it's over 0.1 eV the lower, those comparisons leave out the other methods' values that involve this charge, as a film's means always do. They leave out those values in every method where HSE06's hole didn't stay at the defect, and r²SCAN's lies over 0.2 eV above one that spread or went elsewhere. A formation energy has the Fermi level at the same method's conduction edge, counts O from ½O₂ at rest, and has Kumagai and Oba's correction for a charge's images. A level (q/q′) is the Fermi level at which those charges' lowest forms tie. Unless they say otherwise, levels are counted from the same method's conduction edge in the perfect cell, with its atoms at rest, so a positive one is in the band. The valence edge is that cell's highest filled level, and a level under it means that the holes would rather be in the band. Two charges' forms may lie at different places, and what is calculated from both then includes the energy of that move. A site that has no such form, as one that traps nothing, has no value. At 30 sites of ten such defects in three compositions, r²SCAN's search was repeated with up to twice the starts and other random shakes. Of their 55 forms, 51 kept their energy within 0.05 eV. The other four differed by 0.3 to 0.5 eV (20 to 35% of r²SCAN's mean gap), two each way, so a search can miss a lower form. In cells four times as large, relaxed again in r²SCAN at the lower cutoff and with no new search, 55 formation energies moved by 0.13 eV, and 39 levels by 0.12 (root mean squares; both about 9% of that gap). Those of charged added O, of two holes and of two trapped electrons moved by up to 0.5. At the same structures, 16 r²SCAN levels differed in VASP by 0.04 eV, and 47 formation energies by 0.08 (root mean squares; 3 and 6% of that gap). From each method's conduction edge, 27 two-electron levels of added O, and of N, F or Cl in an O's place, lay on average 0.60 eV higher in r²SCAN than in the RPA with G₀W₀'s edge, and 0.42 higher in HSE06 (20 and 14% of G₀W₀'s gap). DD-PBE0's and HISS's differed from the RPA's by 2 and 4% of it (root mean squares). No energy or level of this defect in an amorphous film was compared with a measurement, so those and their trends with composition are unchecked. We found no sound measured energy of a peroxide of In, Ga or Zn. In crystals, the enthalpies of making Li₂O₂, SrO₂ and BaO₂ from their metals' oxides and O₂ were compared with measured ones, at 298 K and with r²SCAN's harmonic modes. HSE06's were too high by 0.29 eV for each added O (a root mean square; 49% of their size), which misses our bar of 0.2 eV, DD-PBE0's by 49%, HISS's by 41% and r²SCAN's by 27%. HSE06's changes between metals were off by 17% of the measured changes, within our bar of 50%. HSE06's gap of amorphous InGaZnO₄ is 21% under measured ones, and DD-PBE0's and HISS's are 8 to 9% over."], "members": [{"member": "cell 1, site 110", "note": "Its charges' forms lie 4.8 Å apart.", "r²SCAN": -1.08, "HSE06": -1.32, "DD-PBE0": -1.84, "HISS": -1.73}, {"member": "cell 1, site 167", "note": "A form of it settled lower while its hops were searched.", "r²SCAN": -1.07, "HSE06": -1.29, "DD-PBE0": -1.81, "HISS": -1.67, "HSE06, relaxed": -1.3}, {"member": "cell 2, site 117", "note": "Its charges' forms lie 8.1 Å apart.", "r²SCAN": -0.63, "HSE06": -0.76, "DD-PBE0": -1.26, "HISS": -1.08, "HSE06, relaxed": -0.8}, {"member": "cell 2, site 87", "note": "Its charges' forms lie 6.4 Å apart.", "r²SCAN": -0.7, "HSE06": -0.87, "DD-PBE0": -1.39, "HISS": -1.26, "HSE06, relaxed": -0.92}, {"member": "cell 3, site 140", "note": "Its charges' forms lie 4.4 Å apart.", "r²SCAN": -0.85, "HSE06": -1.18, "DD-PBE0": -1.73, "HISS": -1.65, "HSE06, relaxed": -1.21}, {"member": "cell 3, site 156", "note": "Its charges' forms lie 4.0 Å apart.", "r²SCAN": -0.85, "HSE06": -0.97, "DD-PBE0": -1.47, "HISS": -1.33}, {"member": "cell 4, site 124", "note": "Its charges' forms lie 6.2 Å apart. A form of it settled lower while its hops were searched.", "r²SCAN": -0.93, "HSE06": -1.05, "DD-PBE0": -1.54, "HISS": -1.35, "HSE06, relaxed": -1.1}, {"member": "cell 4, site 93", "note": "Its charges' forms lie 2.2 Å apart. A form of it settled lower while its hops were searched.", "r²SCAN": -0.87, "HSE06": -1.02, "DD-PBE0": -1.56, "HISS": -1.42, "HSE06, relaxed": -1.05}, {"member": "cell 5, site 109", "note": "Its charges' forms lie 6.9 Å apart. A form of it settled lower while its hops were searched.", "r²SCAN": -1.02, "HSE06": -1.12, "DD-PBE0": -1.62, "HISS": -1.43, "HSE06, relaxed": -1.16}, {"member": "cell 5, site 151", "note": "Its charges' forms lie 6.8 Å apart. A form of it settled lower while its hops were searched.", "r²SCAN": -1.01, "HSE06": -1.16, "DD-PBE0": -1.66, "HISS": -1.5, "HSE06, relaxed": -1.2}, {"member": "cell 6, site 159", "note": "Its charges' forms lie 6.2 Å apart.", "r²SCAN": -1.24, "HSE06": -1.43, "DD-PBE0": -1.94, "HISS": -1.85, "HSE06, relaxed": -1.47}, {"member": "cell 6, site 94", "note": "Its charges' forms lie 4.8 Å apart.", "r²SCAN": -1.22, "HSE06": -1.34, "DD-PBE0": -1.86, "HISS": -1.71, "HSE06, relaxed": -1.38}, {"member": "cell 7, site 142", "note": "Its charges' forms lie 7.5 Å apart. A form of it settled lower while its hops were searched.", "r²SCAN": -1.06, "HSE06": -1.28, "DD-PBE0": -1.84, "HISS": -1.76}, {"member": "cell 7, site 77", "r²SCAN": -1.01, "HSE06": -1.19, "DD-PBE0": -1.74, "HISS": -1.63, "HSE06, relaxed": -1.24}, {"member": "cell 8, site 117", "note": "Its charges' forms lie 2.3 Å apart.", "r²SCAN": -0.96, "HSE06": -1.11, "DD-PBE0": -1.58, "HISS": -1.38, "HSE06, relaxed": -1.15}, {"member": "cell 8, site 75", "note": "Its charges' forms lie 2.5 Å apart. A form of it settled lower while its hops were searched.", "r²SCAN": -0.9, "HSE06": -1.0, "DD-PBE0": -1.51, "HISS": -1.31, "HSE06, relaxed": -1.04}], "agreement": {"margin": 0.05, "all methods": {"on_each_member's_sign": {"agree": 16, "disagree": 0}, "on_each_pair's_order": {"agree": 82, "disagree": 5, "too_close_to_tell": 33}}, "HSE06 against r²SCAN": {"on_each_member's_sign": {"agree": 16, "disagree": 0}, "on_each_pair's_order": {"agree": 90, "disagree": 3, "too_close_to_tell": 27}, "mean_difference": -0.168, "mean_absolute_difference_as_percent_of_the_mean_size": 17.5, "mean_absolute_difference_in_changes_between_members_as_percent_of_their_mean_size": 35.6}, "DD-PBE0 against r²SCAN": {"on_each_member's_sign": {"agree": 16, "disagree": 0}, "on_each_pair's_order": {"agree": 88, "disagree": 4, "too_close_to_tell": 28}, "mean_difference": -0.684, "mean_absolute_difference_as_percent_of_the_mean_size": 71.1, "mean_absolute_difference_in_changes_between_members_as_percent_of_their_mean_size": 46.2}, "HISS against r²SCAN": {"on_each_member's_sign": {"agree": 16, "disagree": 0}, "on_each_pair's_order": {"agree": 82, "disagree": 5, "too_close_to_tell": 33}, "mean_difference": -0.541, "mean_absolute_difference_as_percent_of_the_mean_size": 56.2, "mean_absolute_difference_in_changes_between_members_as_percent_of_their_mean_size": 70.4}, "HSE06, relaxed against r²SCAN": {"on_each_member's_sign": {"agree": 13, "disagree": 0}, "on_each_pair's_order": {"agree": 59, "disagree": 2, "too_close_to_tell": 17}, "mean_difference": -0.201, "mean_absolute_difference_as_percent_of_the_mean_size": 21.0, "mean_absolute_difference_in_changes_between_members_as_percent_of_their_mean_size": 29.7}}}, {"quantity": "the level (0/−1) from the conduction edge, in eV", "methods_and_checks": ["Plane-wave PAW DFT in our DFT code, in periodic amorphous cells of about 72 metal atoms that a learned potential quenched and r²SCAN relaxed. r²SCAN found the structures, and the hybrids are single points there. DD-PBE0 has 1/ε∞ of exact exchange, and HISS is a double range-separated hybrid. Each site is an O that was chosen at random, apart from its cell's others. \"HSE06, relaxed\" is no single point, but has each structure converged again in HSE06. At each charge DFT relaxed starting structures about the site. Where a first round of those gave a form of the wanted sort, with an even number of electrons, a learned potential proposed more. The lowest form of that sort was taken, which needn't be the lowest in the cell. Where hops were searched, it then settled, step by step, into any lower minimum that it reaches with its charge kept, either over less than 0.2 eV or, if that minimum is no hop away, by a way no higher than its lowest hop. The film wasn't annealed about it. At −2 the added O is an oxide ion like the rest, and is taken to be the one that is left over when all O are matched to the perfect film's sites by the least movement. At 0 two O are bonded, as a peroxide. The first starts lay within about 3.5 Å of the chosen O, and were followed wherever they relaxed to. The charge −1, which has one hole within 4.2 Å of the added O, was searched from their forms. A single hole counts as trapped if two atoms have at least 0.45 of its spin in r²SCAN, by Hirshfeld's moments. r²SCAN tends to spread a hole, and to distort the film too little about it. It may find none where a hybrid would, and the hybrids' single points may bind one too weakly. That, or a missed form, would make the correlation energy U too low. So a hole was also relaxed in HSE06 directly, with the metals pushed back from one O near the defect, and the spin set there. It began from r²SCAN's lowest minimum, or from the form with no hole, and r²SCAN's starts may include its result. In \"HSE06, relaxed\", levels and comparisons between sites take the lower of the two forms, unless that hole went over 4.2 Å away. Where it's over 0.1 eV the lower, those comparisons leave out the other methods' values that involve this charge, as a film's means always do. They leave out those values in every method where HSE06's hole didn't stay at the defect, and r²SCAN's lies over 0.2 eV above one that spread or went elsewhere. A formation energy has the Fermi level at the same method's conduction edge, counts O from ½O₂ at rest, and has Kumagai and Oba's correction for a charge's images. A level (q/q′) is the Fermi level at which those charges' lowest forms tie. Unless they say otherwise, levels are counted from the same method's conduction edge in the perfect cell, with its atoms at rest, so a positive one is in the band. The valence edge is that cell's highest filled level, and a level under it means that the holes would rather be in the band. Two charges' forms may lie at different places, and what is calculated from both then includes the energy of that move. A site that has no such form, as one that traps nothing, has no value. At 30 sites of ten such defects in three compositions, r²SCAN's search was repeated with up to twice the starts and other random shakes. Of their 55 forms, 51 kept their energy within 0.05 eV. The other four differed by 0.3 to 0.5 eV (20 to 35% of r²SCAN's mean gap), two each way, so a search can miss a lower form. In cells four times as large, relaxed again in r²SCAN at the lower cutoff and with no new search, 55 formation energies moved by 0.13 eV, and 39 levels by 0.12 (root mean squares; both about 9% of that gap). Those of charged added O, of two holes and of two trapped electrons moved by up to 0.5. At the same structures, 16 r²SCAN levels differed in VASP by 0.04 eV, and 47 formation energies by 0.08 (root mean squares; 3 and 6% of that gap). From each method's conduction edge, 27 two-electron levels of added O, and of N, F or Cl in an O's place, lay on average 0.60 eV higher in r²SCAN than in the RPA with G₀W₀'s edge, and 0.42 higher in HSE06 (20 and 14% of G₀W₀'s gap). DD-PBE0's and HISS's differed from the RPA's by 2 and 4% of it (root mean squares). No energy or level of this defect in an amorphous film was compared with a measurement, so those and their trends with composition are unchecked. We found no sound measured energy of a peroxide of In, Ga or Zn. In crystals, the enthalpies of making Li₂O₂, SrO₂ and BaO₂ from their metals' oxides and O₂ were compared with measured ones, at 298 K and with r²SCAN's harmonic modes. HSE06's were too high by 0.29 eV for each added O (a root mean square; 49% of their size), which misses our bar of 0.2 eV, DD-PBE0's by 49%, HISS's by 41% and r²SCAN's by 27%. HSE06's changes between metals were off by 17% of the measured changes, within our bar of 50%. HSE06's gap of amorphous InGaZnO₄ is 21% under measured ones, and DD-PBE0's and HISS's are 8 to 9% over."], "members": [{"member": "cell 1, site 110", "note": "Its charges' forms lie 5.1 Å apart.", "HSE06, relaxed": -1.34}, {"member": "cell 1, site 167", "r²SCAN": -0.89, "HSE06": -0.83, "DD-PBE0": -1.31, "HISS": -1.1, "HSE06, relaxed": -0.89}, {"member": "cell 2, site 117", "note": "Its charges' forms lie 7.8 Å apart.", "r²SCAN": -0.55, "HSE06": -0.49, "DD-PBE0": -1.01, "HISS": -0.84, "HSE06, relaxed": -0.54}, {"member": "cell 2, site 87", "note": "Its charges' forms lie 6.0 Å apart.", "r²SCAN": -0.5, "HSE06": -0.55, "DD-PBE0": -1.08, "HISS": -0.98, "HSE06, relaxed": -0.59}, {"member": "cell 3, site 140", "note": "Its charges' forms lie 3.4 Å apart.", "r²SCAN": -0.41, "HSE06": -0.7, "DD-PBE0": -1.26, "HISS": -1.15, "HSE06, relaxed": -0.71}, {"member": "cell 3, site 156", "r²SCAN": -0.78, "HSE06": -0.77, "DD-PBE0": -1.28, "HISS": -1.07, "HSE06, relaxed": -0.82}, {"member": "cell 4, site 124", "note": "Its charges' forms lie 6.4 Å apart.", "r²SCAN": -0.67, "HSE06": -0.61, "DD-PBE0": -1.15, "HISS": -1.03, "HSE06, relaxed": -0.66}, {"member": "cell 4, site 93", "r²SCAN": -0.83, "HSE06": -0.76, "DD-PBE0": -1.32, "HISS": -1.22, "HSE06, relaxed": -0.79}, {"member": "cell 5, site 109", "note": "Its charges' forms lie 6.8 Å apart.", "r²SCAN": -0.43, "HSE06": -0.25, "DD-PBE0": -0.73, "HISS": -0.55, "HSE06, relaxed": -0.32}, {"member": "cell 5, site 151", "note": "Its charges' forms lie 6.8 Å apart.", "r²SCAN": -0.43, "HSE06": -0.33, "DD-PBE0": -0.82, "HISS": -0.69, "HSE06, relaxed": -0.39}, {"member": "cell 6, site 159", "note": "Its charges' forms lie 6.2 Å apart.", "HSE06, relaxed": -1.08}, {"member": "cell 6, site 94", "note": "Its charges' forms lie 4.8 Å apart.", "r²SCAN": -1.11, "HSE06": -0.84, "DD-PBE0": -1.26, "HISS": -0.98, "HSE06, relaxed": -0.92}, {"member": "cell 7, site 142", "note": "Its charges' forms lie 7.4 Å apart.", "HSE06, relaxed": -1.33}, {"member": "cell 7, site 77", "r²SCAN": -0.79, "HSE06": -0.71, "DD-PBE0": -1.22, "HISS": -1.05, "HSE06, relaxed": -0.84}, {"member": "cell 8, site 117", "note": "Its charges' forms lie 2.3 Å apart.", "r²SCAN": -0.8, "HSE06": -0.66, "DD-PBE0": -1.07, "HISS": -0.8, "HSE06, relaxed": -0.71}, {"member": "cell 8, site 75", "r²SCAN": -0.55, "HSE06": -0.63, "DD-PBE0": -1.17, "HISS": -1.05, "HSE06, relaxed": -0.67}], "agreement": {"margin": 0.05, "all methods": {"on_each_member's_sign": {"agree": 13, "disagree": 0}, "on_each_pair's_order": {"agree": 36, "disagree": 17, "too_close_to_tell": 25}}, "r²SCAN against HSE06, relaxed": {"on_each_member's_sign": {"agree": 13, "disagree": 0}, "on_each_pair's_order": {"agree": 56, "disagree": 2, "too_close_to_tell": 20}, "mean_difference": 0.00846, "mean_absolute_difference_as_percent_of_the_mean_size": 12.3, "mean_absolute_difference_in_changes_between_members_as_percent_of_their_mean_size": 63.3}, "HSE06 against HSE06, relaxed": {"on_each_member's_sign": {"agree": 13, "disagree": 0}, "on_each_pair's_order": {"agree": 64, "disagree": 0, "too_close_to_tell": 14}, "mean_difference": 0.0554, "mean_absolute_difference_as_percent_of_the_mean_size": 8.1, "mean_absolute_difference_in_changes_between_members_as_percent_of_their_mean_size": 14.1}, "DD-PBE0 against HSE06, relaxed": {"on_each_member's_sign": {"agree": 13, "disagree": 0}, "on_each_pair's_order": {"agree": 55, "disagree": 1, "too_close_to_tell": 22}, "mean_difference": -0.448, "mean_absolute_difference_as_percent_of_the_mean_size": 65.9, "mean_absolute_difference_in_changes_between_members_as_percent_of_their_mean_size": 36.3}, "HISS against HSE06, relaxed": {"on_each_member's_sign": {"agree": 13, "disagree": 0}, "on_each_pair's_order": {"agree": 46, "disagree": 9, "too_close_to_tell": 23}, "mean_difference": -0.282, "mean_absolute_difference_as_percent_of_the_mean_size": 41.4, "mean_absolute_difference_in_changes_between_members_as_percent_of_their_mean_size": 66.8}}}, {"quantity": "the level (0/−2) over the valence edge, in eV", "methods_and_checks": ["Plane-wave PAW DFT in our DFT code, in periodic amorphous cells of about 72 metal atoms that a learned potential quenched and r²SCAN relaxed. r²SCAN found the structures, and the hybrids are single points there. DD-PBE0 has 1/ε∞ of exact exchange, and HISS is a double range-separated hybrid. Each site is an O that was chosen at random, apart from its cell's others. \"HSE06, relaxed\" is no single point, but has each structure converged again in HSE06. At each charge DFT relaxed starting structures about the site. Where a first round of those gave a form of the wanted sort, with an even number of electrons, a learned potential proposed more. The lowest form of that sort was taken, which needn't be the lowest in the cell. Where hops were searched, it then settled, step by step, into any lower minimum that it reaches with its charge kept, either over less than 0.2 eV or, if that minimum is no hop away, by a way no higher than its lowest hop. The film wasn't annealed about it. At −2 the added O is an oxide ion like the rest, and is taken to be the one that is left over when all O are matched to the perfect film's sites by the least movement. At 0 two O are bonded, as a peroxide. The first starts lay within about 3.5 Å of the chosen O, and were followed wherever they relaxed to. The charge −1, which has one hole within 4.2 Å of the added O, was searched from their forms. A single hole counts as trapped if two atoms have at least 0.45 of its spin in r²SCAN, by Hirshfeld's moments. r²SCAN tends to spread a hole, and to distort the film too little about it. It may find none where a hybrid would, and the hybrids' single points may bind one too weakly. That, or a missed form, would make the correlation energy U too low. So a hole was also relaxed in HSE06 directly, with the metals pushed back from one O near the defect, and the spin set there. It began from r²SCAN's lowest minimum, or from the form with no hole, and r²SCAN's starts may include its result. In \"HSE06, relaxed\", levels and comparisons between sites take the lower of the two forms, unless that hole went over 4.2 Å away. Where it's over 0.1 eV the lower, those comparisons leave out the other methods' values that involve this charge, as a film's means always do. They leave out those values in every method where HSE06's hole didn't stay at the defect, and r²SCAN's lies over 0.2 eV above one that spread or went elsewhere. A formation energy has the Fermi level at the same method's conduction edge, counts O from ½O₂ at rest, and has Kumagai and Oba's correction for a charge's images. A level (q/q′) is the Fermi level at which those charges' lowest forms tie. Unless they say otherwise, levels are counted from the same method's conduction edge in the perfect cell, with its atoms at rest, so a positive one is in the band. The valence edge is that cell's highest filled level, and a level under it means that the holes would rather be in the band. Two charges' forms may lie at different places, and what is calculated from both then includes the energy of that move. A site that has no such form, as one that traps nothing, has no value. At 30 sites of ten such defects in three compositions, r²SCAN's search was repeated with up to twice the starts and other random shakes. Of their 55 forms, 51 kept their energy within 0.05 eV. The other four differed by 0.3 to 0.5 eV (20 to 35% of r²SCAN's mean gap), two each way, so a search can miss a lower form. In cells four times as large, relaxed again in r²SCAN at the lower cutoff and with no new search, 55 formation energies moved by 0.13 eV, and 39 levels by 0.12 (root mean squares; both about 9% of that gap). Those of charged added O, of two holes and of two trapped electrons moved by up to 0.5. At the same structures, 16 r²SCAN levels differed in VASP by 0.04 eV, and 47 formation energies by 0.08 (root mean squares; 3 and 6% of that gap). From each method's conduction edge, 27 two-electron levels of added O, and of N, F or Cl in an O's place, lay on average 0.60 eV higher in r²SCAN than in the RPA with G₀W₀'s edge, and 0.42 higher in HSE06 (20 and 14% of G₀W₀'s gap). DD-PBE0's and HISS's differed from the RPA's by 2 and 4% of it (root mean squares). No energy or level of this defect in an amorphous film was compared with a measurement, so those and their trends with composition are unchecked. We found no sound measured energy of a peroxide of In, Ga or Zn. In crystals, the enthalpies of making Li₂O₂, SrO₂ and BaO₂ from their metals' oxides and O₂ were compared with measured ones, at 298 K and with r²SCAN's harmonic modes. HSE06's were too high by 0.29 eV for each added O (a root mean square; 49% of their size), which misses our bar of 0.2 eV, DD-PBE0's by 49%, HISS's by 41% and r²SCAN's by 27%. HSE06's changes between metals were off by 17% of the measured changes, within our bar of 50%. HSE06's gap of amorphous InGaZnO₄ is 21% under measured ones, and DD-PBE0's and HISS's are 8 to 9% over."], "members": [{"member": "cell 1, site 110", "note": "Its charges' forms lie 4.8 Å apart.", "r²SCAN": 0.43, "HSE06": 1.35, "DD-PBE0": 2.08, "HISS": 1.82}, {"member": "cell 1, site 167", "note": "A form of it settled lower while its hops were searched.", "r²SCAN": 0.44, "HSE06": 1.38, "DD-PBE0": 2.11, "HISS": 1.88, "HSE06, relaxed": 1.43}, {"member": "cell 2, site 117", "note": "Its charges' forms lie 8.1 Å apart.", "r²SCAN": 0.64, "HSE06": 1.66, "DD-PBE0": 2.4, "HISS": 2.2, "HSE06, relaxed": 1.69}, {"member": "cell 2, site 87", "note": "Its charges' forms lie 6.4 Å apart.", "r²SCAN": 0.57, "HSE06": 1.54, "DD-PBE0": 2.28, "HISS": 2.02, "HSE06, relaxed": 1.57}, {"member": "cell 3, site 140", "note": "Its charges' forms lie 4.4 Å apart.", "r²SCAN": 0.4, "HSE06": 1.18, "DD-PBE0": 1.87, "HISS": 1.57, "HSE06, relaxed": 1.17}, {"member": "cell 3, site 156", "note": "Its charges' forms lie 4.0 Å apart.", "r²SCAN": 0.4, "HSE06": 1.39, "DD-PBE0": 2.13, "HISS": 1.89}, {"member": "cell 4, site 124", "note": "Its charges' forms lie 6.2 Å apart. A form of it settled lower while its hops were searched.", "r²SCAN": 0.63, "HSE06": 1.61, "DD-PBE0": 2.37, "HISS": 2.18, "HSE06, relaxed": 1.63}, {"member": "cell 4, site 93", "note": "Its charges' forms lie 2.2 Å apart. A form of it settled lower while its hops were searched.", "r²SCAN": 0.69, "HSE06": 1.64, "DD-PBE0": 2.35, "HISS": 2.11, "HSE06, relaxed": 1.68}, {"member": "cell 5, site 109", "note": "Its charges' forms lie 6.9 Å apart. A form of it settled lower while its hops were searched.", "r²SCAN": 0.34, "HSE06": 1.37, "DD-PBE0": 2.12, "HISS": 1.94, "HSE06, relaxed": 1.38}, {"member": "cell 5, site 151", "note": "Its charges' forms lie 6.8 Å apart. A form of it settled lower while its hops were searched.", "r²SCAN": 0.34, "HSE06": 1.33, "DD-PBE0": 2.08, "HISS": 1.88, "HSE06, relaxed": 1.34}, {"member": "cell 6, site 159", "note": "Its charges' forms lie 6.2 Å apart.", "r²SCAN": 0.16, "HSE06": 1.11, "DD-PBE0": 1.87, "HISS": 1.59, "HSE06, relaxed": 1.16}, {"member": "cell 6, site 94", "note": "Its charges' forms lie 4.8 Å apart.", "r²SCAN": 0.18, "HSE06": 1.21, "DD-PBE0": 1.95, "HISS": 1.74, "HSE06, relaxed": 1.25}, {"member": "cell 7, site 142", "note": "Its charges' forms lie 7.5 Å apart. A form of it settled lower while its hops were searched.", "r²SCAN": 0.29, "HSE06": 1.19, "DD-PBE0": 1.89, "HISS": 1.6}, {"member": "cell 7, site 77", "r²SCAN": 0.33, "HSE06": 1.28, "DD-PBE0": 1.99, "HISS": 1.72, "HSE06, relaxed": 1.26}, {"member": "cell 8, site 117", "note": "Its charges' forms lie 2.3 Å apart.", "r²SCAN": 0.5, "HSE06": 1.48, "DD-PBE0": 2.26, "HISS": 2.09, "HSE06, relaxed": 1.5}, {"member": "cell 8, site 75", "note": "Its charges' forms lie 2.5 Å apart. A form of it settled lower while its hops were searched.", "r²SCAN": 0.56, "HSE06": 1.59, "DD-PBE0": 2.33, "HISS": 2.17, "HSE06, relaxed": 1.61}], "agreement": {"margin": 0.05, "all methods": {"on_each_member's_sign": {"agree": 16, "disagree": 0}, "on_each_pair's_order": {"agree": 83, "disagree": 11, "too_close_to_tell": 26}}, "HSE06 against r²SCAN": {"on_each_member's_sign": {"agree": 16, "disagree": 0}, "on_each_pair's_order": {"agree": 90, "disagree": 3, "too_close_to_tell": 27}, "mean_difference": 0.963, "mean_absolute_difference_as_percent_of_the_mean_size": 223.3, "mean_absolute_difference_in_changes_between_members_as_percent_of_their_mean_size": 35.6}, "DD-PBE0 against r²SCAN": {"on_each_member's_sign": {"agree": 16, "disagree": 0}, "on_each_pair's_order": {"agree": 85, "disagree": 5, "too_close_to_tell": 30}, "mean_difference": 1.7, "mean_absolute_difference_as_percent_of_the_mean_size": 393.9, "mean_absolute_difference_in_changes_between_members_as_percent_of_their_mean_size": 45.9}, "HISS against r²SCAN": {"on_each_member's_sign": {"agree": 16, "disagree": 0}, "on_each_pair's_order": {"agree": 83, "disagree": 11, "too_close_to_tell": 26}, "mean_difference": 1.47, "mean_absolute_difference_as_percent_of_the_mean_size": 340.6, "mean_absolute_difference_in_changes_between_members_as_percent_of_their_mean_size": 71.8}, "HSE06, relaxed against r²SCAN": {"on_each_member's_sign": {"agree": 13, "disagree": 0}, "on_each_pair's_order": {"agree": 61, "disagree": 4, "too_close_to_tell": 13}, "mean_difference": 0.992, "mean_absolute_difference_as_percent_of_the_mean_size": 223.0, "mean_absolute_difference_in_changes_between_members_as_percent_of_their_mean_size": 35.3}}}, {"quantity": "the level (0/−1) over the valence edge, in eV", "methods_and_checks": ["Plane-wave PAW DFT in our DFT code, in periodic amorphous cells of about 72 metal atoms that a learned potential quenched and r²SCAN relaxed. r²SCAN found the structures, and the hybrids are single points there. DD-PBE0 has 1/ε∞ of exact exchange, and HISS is a double range-separated hybrid. Each site is an O that was chosen at random, apart from its cell's others. \"HSE06, relaxed\" is no single point, but has each structure converged again in HSE06. At each charge DFT relaxed starting structures about the site. Where a first round of those gave a form of the wanted sort, with an even number of electrons, a learned potential proposed more. The lowest form of that sort was taken, which needn't be the lowest in the cell. Where hops were searched, it then settled, step by step, into any lower minimum that it reaches with its charge kept, either over less than 0.2 eV or, if that minimum is no hop away, by a way no higher than its lowest hop. The film wasn't annealed about it. At −2 the added O is an oxide ion like the rest, and is taken to be the one that is left over when all O are matched to the perfect film's sites by the least movement. At 0 two O are bonded, as a peroxide. The first starts lay within about 3.5 Å of the chosen O, and were followed wherever they relaxed to. The charge −1, which has one hole within 4.2 Å of the added O, was searched from their forms. A single hole counts as trapped if two atoms have at least 0.45 of its spin in r²SCAN, by Hirshfeld's moments. r²SCAN tends to spread a hole, and to distort the film too little about it. It may find none where a hybrid would, and the hybrids' single points may bind one too weakly. That, or a missed form, would make the correlation energy U too low. So a hole was also relaxed in HSE06 directly, with the metals pushed back from one O near the defect, and the spin set there. It began from r²SCAN's lowest minimum, or from the form with no hole, and r²SCAN's starts may include its result. In \"HSE06, relaxed\", levels and comparisons between sites take the lower of the two forms, unless that hole went over 4.2 Å away. Where it's over 0.1 eV the lower, those comparisons leave out the other methods' values that involve this charge, as a film's means always do. They leave out those values in every method where HSE06's hole didn't stay at the defect, and r²SCAN's lies over 0.2 eV above one that spread or went elsewhere. A formation energy has the Fermi level at the same method's conduction edge, counts O from ½O₂ at rest, and has Kumagai and Oba's correction for a charge's images. A level (q/q′) is the Fermi level at which those charges' lowest forms tie. Unless they say otherwise, levels are counted from the same method's conduction edge in the perfect cell, with its atoms at rest, so a positive one is in the band. The valence edge is that cell's highest filled level, and a level under it means that the holes would rather be in the band. Two charges' forms may lie at different places, and what is calculated from both then includes the energy of that move. A site that has no such form, as one that traps nothing, has no value. At 30 sites of ten such defects in three compositions, r²SCAN's search was repeated with up to twice the starts and other random shakes. Of their 55 forms, 51 kept their energy within 0.05 eV. The other four differed by 0.3 to 0.5 eV (20 to 35% of r²SCAN's mean gap), two each way, so a search can miss a lower form. In cells four times as large, relaxed again in r²SCAN at the lower cutoff and with no new search, 55 formation energies moved by 0.13 eV, and 39 levels by 0.12 (root mean squares; both about 9% of that gap). Those of charged added O, of two holes and of two trapped electrons moved by up to 0.5. At the same structures, 16 r²SCAN levels differed in VASP by 0.04 eV, and 47 formation energies by 0.08 (root mean squares; 3 and 6% of that gap). From each method's conduction edge, 27 two-electron levels of added O, and of N, F or Cl in an O's place, lay on average 0.60 eV higher in r²SCAN than in the RPA with G₀W₀'s edge, and 0.42 higher in HSE06 (20 and 14% of G₀W₀'s gap). DD-PBE0's and HISS's differed from the RPA's by 2 and 4% of it (root mean squares). No energy or level of this defect in an amorphous film was compared with a measurement, so those and their trends with composition are unchecked. We found no sound measured energy of a peroxide of In, Ga or Zn. In crystals, the enthalpies of making Li₂O₂, SrO₂ and BaO₂ from their metals' oxides and O₂ were compared with measured ones, at 298 K and with r²SCAN's harmonic modes. HSE06's were too high by 0.29 eV for each added O (a root mean square; 49% of their size), which misses our bar of 0.2 eV, DD-PBE0's by 49%, HISS's by 41% and r²SCAN's by 27%. HSE06's changes between metals were off by 17% of the measured changes, within our bar of 50%. HSE06's gap of amorphous InGaZnO₄ is 21% under measured ones, and DD-PBE0's and HISS's are 8 to 9% over."], "members": [{"member": "cell 1, site 110", "note": "Its charges' forms lie 5.1 Å apart.", "HSE06, relaxed": 1.39}, {"member": "cell 1, site 167", "r²SCAN": 0.61, "HSE06": 1.84, "DD-PBE0": 2.61, "HISS": 2.45, "HSE06, relaxed": 1.84}, {"member": "cell 2, site 117", "note": "Its charges' forms lie 7.8 Å apart.", "r²SCAN": 0.72, "HSE06": 1.93, "DD-PBE0": 2.66, "HISS": 2.44, "HSE06, relaxed": 1.95}, {"member": "cell 2, site 87", "note": "Its charges' forms lie 6.0 Å apart.", "r²SCAN": 0.77, "HSE06": 1.87, "DD-PBE0": 2.59, "HISS": 2.31, "HSE06, relaxed": 1.9}, {"member": "cell 3, site 140", "note": "Its charges' forms lie 3.4 Å apart.", "r²SCAN": 0.84, "HSE06": 1.66, "DD-PBE0": 2.34, "HISS": 2.07, "HSE06, relaxed": 1.68}, {"member": "cell 3, site 156", "r²SCAN": 0.46, "HSE06": 1.59, "DD-PBE0": 2.32, "HISS": 2.15, "HSE06, relaxed": 1.57}, {"member": "cell 4, site 124", "note": "Its charges' forms lie 6.4 Å apart.", "r²SCAN": 0.89, "HSE06": 2.05, "DD-PBE0": 2.76, "HISS": 2.51, "HSE06, relaxed": 2.07}, {"member": "cell 4, site 93", "r²SCAN": 0.72, "HSE06": 1.9, "DD-PBE0": 2.58, "HISS": 2.31, "HSE06, relaxed": 1.94}, {"member": "cell 5, site 109", "note": "Its charges' forms lie 6.8 Å apart.", "r²SCAN": 0.92, "HSE06": 2.23, "DD-PBE0": 3.0, "HISS": 2.83, "HSE06, relaxed": 2.22}, {"member": "cell 5, site 151", "note": "Its charges' forms lie 6.8 Å apart.", "r²SCAN": 0.92, "HSE06": 2.16, "DD-PBE0": 2.91, "HISS": 2.69, "HSE06, relaxed": 2.15}, {"member": "cell 6, site 159", "note": "Its charges' forms lie 6.2 Å apart.", "HSE06, relaxed": 1.55}, {"member": "cell 6, site 94", "note": "Its charges' forms lie 4.8 Å apart.", "r²SCAN": 0.29, "HSE06": 1.71, "DD-PBE0": 2.55, "HISS": 2.47, "HSE06, relaxed": 1.71}, {"member": "cell 7, site 142", "note": "Its charges' forms lie 7.4 Å apart.", "HSE06, relaxed": 1.16}, {"member": "cell 7, site 77", "r²SCAN": 0.56, "HSE06": 1.76, "DD-PBE0": 2.51, "HISS": 2.3, "HSE06, relaxed": 1.66}, {"member": "cell 8, site 117", "note": "Its charges' forms lie 2.3 Å apart.", "r²SCAN": 0.66, "HSE06": 1.93, "DD-PBE0": 2.77, "HISS": 2.68, "HSE06, relaxed": 1.94}, {"member": "cell 8, site 75", "r²SCAN": 0.91, "HSE06": 1.96, "DD-PBE0": 2.67, "HISS": 2.43, "HSE06, relaxed": 1.98}], "agreement": {"margin": 0.05, "all methods": {"on_each_member's_sign": {"agree": 13, "disagree": 0}, "on_each_pair's_order": {"agree": 36, "disagree": 19, "too_close_to_tell": 23}}, "r²SCAN against HSE06, relaxed": {"on_each_member's_sign": {"agree": 13, "disagree": 0}, "on_each_pair's_order": {"agree": 51, "disagree": 6, "too_close_to_tell": 21}, "mean_difference": -1.18, "mean_absolute_difference_as_percent_of_the_mean_size": 62.3, "mean_absolute_difference_in_changes_between_members_as_percent_of_their_mean_size": 66.4}, "HSE06 against HSE06, relaxed": {"on_each_member's_sign": {"agree": 13, "disagree": 0}, "on_each_pair's_order": {"agree": 65, "disagree": 0, "too_close_to_tell": 13}, "mean_difference": -0.00154, "mean_absolute_difference_as_percent_of_the_mean_size": 1.2, "mean_absolute_difference_in_changes_between_members_as_percent_of_their_mean_size": 15.1}, "DD-PBE0 against HSE06, relaxed": {"on_each_member's_sign": {"agree": 13, "disagree": 0}, "on_each_pair's_order": {"agree": 59, "disagree": 0, "too_close_to_tell": 19}, "mean_difference": 0.743, "mean_absolute_difference_as_percent_of_the_mean_size": 39.3, "mean_absolute_difference_in_changes_between_members_as_percent_of_their_mean_size": 35.6}, "HISS against HSE06, relaxed": {"on_each_member's_sign": {"agree": 13, "disagree": 0}, "on_each_pair's_order": {"agree": 51, "disagree": 6, "too_close_to_tell": 21}, "mean_difference": 0.541, "mean_absolute_difference_as_percent_of_the_mean_size": 28.6, "mean_absolute_difference_in_changes_between_members_as_percent_of_their_mean_size": 66.0}}}, {"quantity": "the formation energy at charge 0, in eV", "methods_and_checks": ["Plane-wave PAW DFT in our DFT code, in periodic amorphous cells of about 72 metal atoms that a learned potential quenched and r²SCAN relaxed. r²SCAN found the structures, and the hybrids are single points there. DD-PBE0 has 1/ε∞ of exact exchange, and HISS is a double range-separated hybrid. Each site is an O that was chosen at random, apart from its cell's others. \"HSE06, relaxed\" is no single point, but has each structure converged again in HSE06. At each charge DFT relaxed starting structures about the site. Where a first round of those gave a form of the wanted sort, with an even number of electrons, a learned potential proposed more. The lowest form of that sort was taken, which needn't be the lowest in the cell. Where hops were searched, it then settled, step by step, into any lower minimum that it reaches with its charge kept, either over less than 0.2 eV or, if that minimum is no hop away, by a way no higher than its lowest hop. The film wasn't annealed about it. At −2 the added O is an oxide ion like the rest, and is taken to be the one that is left over when all O are matched to the perfect film's sites by the least movement. At 0 two O are bonded, as a peroxide. The first starts lay within about 3.5 Å of the chosen O, and were followed wherever they relaxed to. The charge −1, which has one hole within 4.2 Å of the added O, was searched from their forms. A single hole counts as trapped if two atoms have at least 0.45 of its spin in r²SCAN, by Hirshfeld's moments. r²SCAN tends to spread a hole, and to distort the film too little about it. It may find none where a hybrid would, and the hybrids' single points may bind one too weakly. That, or a missed form, would make the correlation energy U too low. So a hole was also relaxed in HSE06 directly, with the metals pushed back from one O near the defect, and the spin set there. It began from r²SCAN's lowest minimum, or from the form with no hole, and r²SCAN's starts may include its result. In \"HSE06, relaxed\", levels and comparisons between sites take the lower of the two forms, unless that hole went over 4.2 Å away. Where it's over 0.1 eV the lower, those comparisons leave out the other methods' values that involve this charge, as a film's means always do. They leave out those values in every method where HSE06's hole didn't stay at the defect, and r²SCAN's lies over 0.2 eV above one that spread or went elsewhere. A formation energy has the Fermi level at the same method's conduction edge, counts O from ½O₂ at rest, and has Kumagai and Oba's correction for a charge's images. A level (q/q′) is the Fermi level at which those charges' lowest forms tie. Unless they say otherwise, levels are counted from the same method's conduction edge in the perfect cell, with its atoms at rest, so a positive one is in the band. The valence edge is that cell's highest filled level, and a level under it means that the holes would rather be in the band. Two charges' forms may lie at different places, and what is calculated from both then includes the energy of that move. A site that has no such form, as one that traps nothing, has no value. At 30 sites of ten such defects in three compositions, r²SCAN's search was repeated with up to twice the starts and other random shakes. Of their 55 forms, 51 kept their energy within 0.05 eV. The other four differed by 0.3 to 0.5 eV (20 to 35% of r²SCAN's mean gap), two each way, so a search can miss a lower form. In cells four times as large, relaxed again in r²SCAN at the lower cutoff and with no new search, 55 formation energies moved by 0.13 eV, and 39 levels by 0.12 (root mean squares; both about 9% of that gap). Those of charged added O, of two holes and of two trapped electrons moved by up to 0.5. At the same structures, 16 r²SCAN levels differed in VASP by 0.04 eV, and 47 formation energies by 0.08 (root mean squares; 3 and 6% of that gap). From each method's conduction edge, 27 two-electron levels of added O, and of N, F or Cl in an O's place, lay on average 0.60 eV higher in r²SCAN than in the RPA with G₀W₀'s edge, and 0.42 higher in HSE06 (20 and 14% of G₀W₀'s gap). DD-PBE0's and HISS's differed from the RPA's by 2 and 4% of it (root mean squares). No energy or level of this defect in an amorphous film was compared with a measurement, so those and their trends with composition are unchecked. We found no sound measured energy of a peroxide of In, Ga or Zn. In crystals, the enthalpies of making Li₂O₂, SrO₂ and BaO₂ from their metals' oxides and O₂ were compared with measured ones, at 298 K and with r²SCAN's harmonic modes. HSE06's were too high by 0.29 eV for each added O (a root mean square; 49% of their size), which misses our bar of 0.2 eV, DD-PBE0's by 49%, HISS's by 41% and r²SCAN's by 27%. HSE06's changes between metals were off by 17% of the measured changes, within our bar of 50%. HSE06's gap of amorphous InGaZnO₄ is 21% under measured ones, and DD-PBE0's and HISS's are 8 to 9% over."], "members": [{"member": "cell 1, site 110", "r²SCAN": 0.53, "HSE06": 0.72, "DD-PBE0": 0.71, "HISS": 0.66, "HSE06, relaxed": 0.71}, {"member": "cell 1, site 167", "r²SCAN": 0.62, "HSE06": 0.74, "DD-PBE0": 0.71, "HISS": 0.64, "HSE06, relaxed": 0.73}, {"member": "cell 2, site 117", "r²SCAN": 0.89, "HSE06": 1.01, "DD-PBE0": 0.98, "HISS": 0.89, "HSE06, relaxed": 1.01}, {"member": "cell 2, site 87", "r²SCAN": 0.87, "HSE06": 1.1, "DD-PBE0": 1.12, "HISS": 1.11, "HSE06, relaxed": 1.1}, {"member": "cell 3, site 140", "r²SCAN": 0.89, "HSE06": 1.19, "DD-PBE0": 1.23, "HISS": 1.27, "HSE06, relaxed": 1.2}, {"member": "cell 3, site 156", "r²SCAN": 0.74, "HSE06": 0.87, "DD-PBE0": 0.88, "HISS": 0.89, "HSE06, relaxed": 0.89}, {"member": "cell 4, site 124", "r²SCAN": 0.68, "HSE06": 0.86, "DD-PBE0": 0.85, "HISS": 0.79, "HSE06, relaxed": 0.85}, {"member": "cell 4, site 93", "r²SCAN": 0.75, "HSE06": 0.95, "DD-PBE0": 0.96, "HISS": 0.92, "HSE06, relaxed": 0.92}, {"member": "cell 5, site 109", "r²SCAN": 0.63, "HSE06": 0.74, "DD-PBE0": 0.69, "HISS": 0.59, "HSE06, relaxed": 0.73}, {"member": "cell 5, site 151", "r²SCAN": 0.63, "HSE06": 0.81, "DD-PBE0": 0.78, "HISS": 0.72, "HSE06, relaxed": 0.8}, {"member": "cell 6, site 159", "r²SCAN": 1.18, "HSE06": 1.32, "DD-PBE0": 1.32, "HISS": 1.31, "HSE06, relaxed": 1.3}, {"member": "cell 6, site 94", "r²SCAN": 0.61, "HSE06": 0.68, "DD-PBE0": 0.64, "HISS": 0.53, "HSE06, relaxed": 0.66}, {"member": "cell 7, site 142", "r²SCAN": 0.68, "HSE06": 0.83, "DD-PBE0": 0.82, "HISS": 0.75, "HSE06, relaxed": 0.82}, {"member": "cell 7, site 77", "r²SCAN": 0.75, "HSE06": 0.97, "DD-PBE0": 0.97, "HISS": 0.96, "HSE06, relaxed": 0.94}, {"member": "cell 8, site 117", "r²SCAN": 0.68, "HSE06": 0.85, "DD-PBE0": 0.83, "HISS": 0.79, "HSE06, relaxed": 0.85}, {"member": "cell 8, site 75", "r²SCAN": 0.98, "HSE06": 1.18, "DD-PBE0": 1.19, "HISS": 1.19, "HSE06, relaxed": 1.18}], "agreement": {"margin": 0.05, "all methods": {"on_each_member's_sign": {"agree": 16, "disagree": 0}, "on_each_pair's_order": {"agree": 88, "disagree": 4, "too_close_to_tell": 28}}, "HSE06 against r²SCAN": {"on_each_member's_sign": {"agree": 16, "disagree": 0}, "on_each_pair's_order": {"agree": 91, "disagree": 0, "too_close_to_tell": 29}, "mean_difference": 0.169, "mean_absolute_difference_as_percent_of_the_mean_size": 22.4, "mean_absolute_difference_in_changes_between_members_as_percent_of_their_mean_size": 34.6}, "DD-PBE0 against r²SCAN": {"on_each_member's_sign": {"agree": 16, "disagree": 0}, "on_each_pair's_order": {"agree": 91, "disagree": 1, "too_close_to_tell": 28}, "mean_difference": 0.161, "mean_absolute_difference_as_percent_of_the_mean_size": 21.2, "mean_absolute_difference_in_changes_between_members_as_percent_of_their_mean_size": 47.0}, "HISS against r²SCAN": {"on_each_member's_sign": {"agree": 16, "disagree": 0}, "on_each_pair's_order": {"agree": 91, "disagree": 4, "too_close_to_tell": 25}, "mean_difference": 0.119, "mean_absolute_difference_as_percent_of_the_mean_size": 17.7, "mean_absolute_difference_in_changes_between_members_as_percent_of_their_mean_size": 70.5}, "HSE06, relaxed against r²SCAN": {"on_each_member's_sign": {"agree": 16, "disagree": 0}, "on_each_pair's_order": {"agree": 93, "disagree": 0, "too_close_to_tell": 27}, "mean_difference": 0.161, "mean_absolute_difference_as_percent_of_the_mean_size": 21.3, "mean_absolute_difference_in_changes_between_members_as_percent_of_their_mean_size": 35.4}}}, {"quantity": "the formation energy at charge −1, in eV", "methods_and_checks": ["Plane-wave PAW DFT in our DFT code, in periodic amorphous cells of about 72 metal atoms that a learned potential quenched and r²SCAN relaxed. r²SCAN found the structures, and the hybrids are single points there. DD-PBE0 has 1/ε∞ of exact exchange, and HISS is a double range-separated hybrid. Each site is an O that was chosen at random, apart from its cell's others. \"HSE06, relaxed\" is no single point, but has each structure converged again in HSE06. At each charge DFT relaxed starting structures about the site. Where a first round of those gave a form of the wanted sort, with an even number of electrons, a learned potential proposed more. The lowest form of that sort was taken, which needn't be the lowest in the cell. Where hops were searched, it then settled, step by step, into any lower minimum that it reaches with its charge kept, either over less than 0.2 eV or, if that minimum is no hop away, by a way no higher than its lowest hop. The film wasn't annealed about it. At −2 the added O is an oxide ion like the rest, and is taken to be the one that is left over when all O are matched to the perfect film's sites by the least movement. At 0 two O are bonded, as a peroxide. The first starts lay within about 3.5 Å of the chosen O, and were followed wherever they relaxed to. The charge −1, which has one hole within 4.2 Å of the added O, was searched from their forms. A single hole counts as trapped if two atoms have at least 0.45 of its spin in r²SCAN, by Hirshfeld's moments. r²SCAN tends to spread a hole, and to distort the film too little about it. It may find none where a hybrid would, and the hybrids' single points may bind one too weakly. That, or a missed form, would make the correlation energy U too low. So a hole was also relaxed in HSE06 directly, with the metals pushed back from one O near the defect, and the spin set there. It began from r²SCAN's lowest minimum, or from the form with no hole, and r²SCAN's starts may include its result. In \"HSE06, relaxed\", levels and comparisons between sites take the lower of the two forms, unless that hole went over 4.2 Å away. Where it's over 0.1 eV the lower, those comparisons leave out the other methods' values that involve this charge, as a film's means always do. They leave out those values in every method where HSE06's hole didn't stay at the defect, and r²SCAN's lies over 0.2 eV above one that spread or went elsewhere. A formation energy has the Fermi level at the same method's conduction edge, counts O from ½O₂ at rest, and has Kumagai and Oba's correction for a charge's images. A level (q/q′) is the Fermi level at which those charges' lowest forms tie. Unless they say otherwise, levels are counted from the same method's conduction edge in the perfect cell, with its atoms at rest, so a positive one is in the band. The valence edge is that cell's highest filled level, and a level under it means that the holes would rather be in the band. Two charges' forms may lie at different places, and what is calculated from both then includes the energy of that move. A site that has no such form, as one that traps nothing, has no value. At 30 sites of ten such defects in three compositions, r²SCAN's search was repeated with up to twice the starts and other random shakes. Of their 55 forms, 51 kept their energy within 0.05 eV. The other four differed by 0.3 to 0.5 eV (20 to 35% of r²SCAN's mean gap), two each way, so a search can miss a lower form. In cells four times as large, relaxed again in r²SCAN at the lower cutoff and with no new search, 55 formation energies moved by 0.13 eV, and 39 levels by 0.12 (root mean squares; both about 9% of that gap). Those of charged added O, of two holes and of two trapped electrons moved by up to 0.5. At the same structures, 16 r²SCAN levels differed in VASP by 0.04 eV, and 47 formation energies by 0.08 (root mean squares; 3 and 6% of that gap). From each method's conduction edge, 27 two-electron levels of added O, and of N, F or Cl in an O's place, lay on average 0.60 eV higher in r²SCAN than in the RPA with G₀W₀'s edge, and 0.42 higher in HSE06 (20 and 14% of G₀W₀'s gap). DD-PBE0's and HISS's differed from the RPA's by 2 and 4% of it (root mean squares). No energy or level of this defect in an amorphous film was compared with a measurement, so those and their trends with composition are unchecked. We found no sound measured energy of a peroxide of In, Ga or Zn. In crystals, the enthalpies of making Li₂O₂, SrO₂ and BaO₂ from their metals' oxides and O₂ were compared with measured ones, at 298 K and with r²SCAN's harmonic modes. HSE06's were too high by 0.29 eV for each added O (a root mean square; 49% of their size), which misses our bar of 0.2 eV, DD-PBE0's by 49%, HISS's by 41% and r²SCAN's by 27%. HSE06's changes between metals were off by 17% of the measured changes, within our bar of 50%. HSE06's gap of amorphous InGaZnO₄ is 21% under measured ones, and DD-PBE0's and HISS's are 8 to 9% over."], "members": [{"member": "cell 1, site 110", "note": "Its own metals are InZn2.", "HSE06, relaxed": -0.63}, {"member": "cell 1, site 167", "note": "Its own metals are InGaZn.", "r²SCAN": -0.28, "HSE06": -0.09, "DD-PBE0": -0.59, "HISS": -0.46, "HSE06, relaxed": -0.16}, {"member": "cell 2, site 117", "note": "Its own metals are In2Zn.", "r²SCAN": 0.33, "HSE06": 0.53, "DD-PBE0": -0.03, "HISS": 0.05, "HSE06, relaxed": 0.48}, {"member": "cell 2, site 87", "note": "Its own metals are Ga3.", "r²SCAN": 0.37, "HSE06": 0.56, "DD-PBE0": 0.04, "HISS": 0.13, "HSE06, relaxed": 0.51}, {"member": "cell 3, site 140", "note": "Its own metals are Ga2.", "r²SCAN": 0.49, "HSE06": 0.49, "DD-PBE0": -0.04, "HISS": 0.12, "HSE06, relaxed": 0.49}, {"member": "cell 3, site 156", "note": "Its own metals are InGaZn.", "r²SCAN": -0.04, "HSE06": 0.1, "DD-PBE0": -0.39, "HISS": -0.18, "HSE06, relaxed": 0.07}, {"member": "cell 4, site 124", "note": "Its own metals are In2Zn.", "r²SCAN": 0.02, "HSE06": 0.25, "DD-PBE0": -0.3, "HISS": -0.24, "HSE06, relaxed": 0.19}, {"member": "cell 4, site 93", "note": "Its own metals are InZn2.", "r²SCAN": -0.09, "HSE06": 0.19, "DD-PBE0": -0.36, "HISS": -0.3, "HSE06, relaxed": 0.13}, {"member": "cell 5, site 109", "note": "Its own metals are InGaZn.", "r²SCAN": 0.2, "HSE06": 0.48, "DD-PBE0": -0.04, "HISS": 0.04, "HSE06, relaxed": 0.41}, {"member": "cell 5, site 151", "note": "Its own metals are InGaZn.", "r²SCAN": 0.2, "HSE06": 0.48, "DD-PBE0": -0.04, "HISS": 0.03, "HSE06, relaxed": 0.41}, {"member": "cell 6, site 159", "note": "Its own metals are GaZn2.", "HSE06, relaxed": 0.22}, {"member": "cell 6, site 94", "note": "Its own metals are Ga2Zn.", "r²SCAN": -0.5, "HSE06": -0.16, "DD-PBE0": -0.62, "HISS": -0.44, "HSE06, relaxed": -0.26}, {"member": "cell 7, site 142", "note": "Its own metals are In2Zn2.", "HSE06, relaxed": -0.51}, {"member": "cell 7, site 77", "note": "Its own metals are In2Zn.", "r²SCAN": -0.04, "HSE06": 0.25, "DD-PBE0": -0.25, "HISS": -0.1, "HSE06, relaxed": 0.11}, {"member": "cell 8, site 117", "note": "Its own metals are InZn2.", "r²SCAN": -0.12, "HSE06": 0.19, "DD-PBE0": -0.24, "HISS": 0.0, "HSE06, relaxed": 0.15}, {"member": "cell 8, site 75", "note": "Its own metals are InGa.", "r²SCAN": 0.43, "HSE06": 0.55, "DD-PBE0": 0.02, "HISS": 0.14, "HSE06, relaxed": 0.51}], "agreement": {"margin": 0.05, "all methods": {"on_each_member's_sign": {"agree": 2, "disagree": 5, "too_close_to_tell": 6}, "on_each_pair's_order": {"agree": 54, "disagree": 8, "too_close_to_tell": 16}}, "r²SCAN against HSE06, relaxed": {"on_each_member's_sign": {"agree": 8, "disagree": 2, "too_close_to_tell": 3}, "on_each_pair's_order": {"agree": 64, "disagree": 1, "too_close_to_tell": 13}, "mean_difference": -0.159, "mean_absolute_difference_as_percent_of_the_mean_size": 53.4, "mean_absolute_difference_in_changes_between_members_as_percent_of_their_mean_size": 28.4}, "HSE06 against HSE06, relaxed": {"on_each_member's_sign": {"agree": 13, "disagree": 0}, "on_each_pair's_order": {"agree": 61, "disagree": 0, "too_close_to_tell": 17}, "mean_difference": 0.06, "mean_absolute_difference_as_percent_of_the_mean_size": 20.1, "mean_absolute_difference_in_changes_between_members_as_percent_of_their_mean_size": 12.5}, "DD-PBE0 against HSE06, relaxed": {"on_each_member's_sign": {"agree": 2, "disagree": 5, "too_close_to_tell": 6}, "on_each_pair's_order": {"agree": 59, "disagree": 0, "too_close_to_tell": 19}, "mean_difference": -0.452, "mean_absolute_difference_as_percent_of_the_mean_size": 151.5, "mean_absolute_difference_in_changes_between_members_as_percent_of_their_mean_size": 21.2}, "HISS against HSE06, relaxed": {"on_each_member's_sign": {"agree": 5, "disagree": 4, "too_close_to_tell": 4}, "on_each_pair's_order": {"agree": 57, "disagree": 3, "too_close_to_tell": 18}, "mean_difference": -0.327, "mean_absolute_difference_as_percent_of_the_mean_size": 109.5, "mean_absolute_difference_in_changes_between_members_as_percent_of_their_mean_size": 37.7}}}, {"quantity": "the formation energy at charge −2, in eV", "methods_and_checks": ["Plane-wave PAW DFT in our DFT code, in periodic amorphous cells of about 72 metal atoms that a learned potential quenched and r²SCAN relaxed. r²SCAN found the structures, and the hybrids are single points there. DD-PBE0 has 1/ε∞ of exact exchange, and HISS is a double range-separated hybrid. Each site is an O that was chosen at random, apart from its cell's others. \"HSE06, relaxed\" is no single point, but has each structure converged again in HSE06. At each charge DFT relaxed starting structures about the site. Where a first round of those gave a form of the wanted sort, with an even number of electrons, a learned potential proposed more. The lowest form of that sort was taken, which needn't be the lowest in the cell. Where hops were searched, it then settled, step by step, into any lower minimum that it reaches with its charge kept, either over less than 0.2 eV or, if that minimum is no hop away, by a way no higher than its lowest hop. The film wasn't annealed about it. At −2 the added O is an oxide ion like the rest, and is taken to be the one that is left over when all O are matched to the perfect film's sites by the least movement. At 0 two O are bonded, as a peroxide. The first starts lay within about 3.5 Å of the chosen O, and were followed wherever they relaxed to. The charge −1, which has one hole within 4.2 Å of the added O, was searched from their forms. A single hole counts as trapped if two atoms have at least 0.45 of its spin in r²SCAN, by Hirshfeld's moments. r²SCAN tends to spread a hole, and to distort the film too little about it. It may find none where a hybrid would, and the hybrids' single points may bind one too weakly. That, or a missed form, would make the correlation energy U too low. So a hole was also relaxed in HSE06 directly, with the metals pushed back from one O near the defect, and the spin set there. It began from r²SCAN's lowest minimum, or from the form with no hole, and r²SCAN's starts may include its result. In \"HSE06, relaxed\", levels and comparisons between sites take the lower of the two forms, unless that hole went over 4.2 Å away. Where it's over 0.1 eV the lower, those comparisons leave out the other methods' values that involve this charge, as a film's means always do. They leave out those values in every method where HSE06's hole didn't stay at the defect, and r²SCAN's lies over 0.2 eV above one that spread or went elsewhere. A formation energy has the Fermi level at the same method's conduction edge, counts O from ½O₂ at rest, and has Kumagai and Oba's correction for a charge's images. A level (q/q′) is the Fermi level at which those charges' lowest forms tie. Unless they say otherwise, levels are counted from the same method's conduction edge in the perfect cell, with its atoms at rest, so a positive one is in the band. The valence edge is that cell's highest filled level, and a level under it means that the holes would rather be in the band. Two charges' forms may lie at different places, and what is calculated from both then includes the energy of that move. A site that has no such form, as one that traps nothing, has no value. At 30 sites of ten such defects in three compositions, r²SCAN's search was repeated with up to twice the starts and other random shakes. Of their 55 forms, 51 kept their energy within 0.05 eV. The other four differed by 0.3 to 0.5 eV (20 to 35% of r²SCAN's mean gap), two each way, so a search can miss a lower form. In cells four times as large, relaxed again in r²SCAN at the lower cutoff and with no new search, 55 formation energies moved by 0.13 eV, and 39 levels by 0.12 (root mean squares; both about 9% of that gap). Those of charged added O, of two holes and of two trapped electrons moved by up to 0.5. At the same structures, 16 r²SCAN levels differed in VASP by 0.04 eV, and 47 formation energies by 0.08 (root mean squares; 3 and 6% of that gap). From each method's conduction edge, 27 two-electron levels of added O, and of N, F or Cl in an O's place, lay on average 0.60 eV higher in r²SCAN than in the RPA with G₀W₀'s edge, and 0.42 higher in HSE06 (20 and 14% of G₀W₀'s gap). DD-PBE0's and HISS's differed from the RPA's by 2 and 4% of it (root mean squares). No energy or level of this defect in an amorphous film was compared with a measurement, so those and their trends with composition are unchecked. We found no sound measured energy of a peroxide of In, Ga or Zn. In crystals, the enthalpies of making Li₂O₂, SrO₂ and BaO₂ from their metals' oxides and O₂ were compared with measured ones, at 298 K and with r²SCAN's harmonic modes. HSE06's were too high by 0.29 eV for each added O (a root mean square; 49% of their size), which misses our bar of 0.2 eV, DD-PBE0's by 49%, HISS's by 41% and r²SCAN's by 27%. HSE06's changes between metals were off by 17% of the measured changes, within our bar of 50%. HSE06's gap of amorphous InGaZnO₄ is 21% under measured ones, and DD-PBE0's and HISS's are 8 to 9% over."], "members": [{"member": "cell 1, site 110", "note": "Its own metals are InZn2.", "r²SCAN": -1.62, "HSE06": -1.91, "DD-PBE0": -2.97, "HISS": -2.79}, {"member": "cell 1, site 167", "note": "Its own metals are InGaZn2. A form of it settled lower while its hops were searched.", "r²SCAN": -1.52, "HSE06": -1.83, "DD-PBE0": -2.9, "HISS": -2.7, "HSE06, relaxed": -1.88}, {"member": "cell 2, site 117", "note": "Its own metals are In2GaZn.", "r²SCAN": -0.38, "HSE06": -0.5, "DD-PBE0": -1.54, "HISS": -1.28, "HSE06, relaxed": -0.59}, {"member": "cell 2, site 87", "note": "Its own metals are InGa3.", "r²SCAN": -0.52, "HSE06": -0.64, "DD-PBE0": -1.65, "HISS": -1.41, "HSE06, relaxed": -0.73}, {"member": "cell 3, site 140", "note": "Its own metals are Ga3.", "r²SCAN": -0.8, "HSE06": -1.16, "DD-PBE0": -2.24, "HISS": -2.03, "HSE06, relaxed": -1.23}, {"member": "cell 3, site 156", "note": "Its own metals are InGa2.", "r²SCAN": -0.95, "HSE06": -1.07, "DD-PBE0": -2.06, "HISS": -1.76}, {"member": "cell 4, site 124", "note": "Its own metals are In2GaZn. A form of it settled lower while its hops were searched.", "r²SCAN": -1.17, "HSE06": -1.24, "DD-PBE0": -2.23, "HISS": -1.92, "HSE06, relaxed": -1.35}, {"member": "cell 4, site 93", "note": "Its own metals are InZn3. A form of it settled lower while its hops were searched.", "r²SCAN": -0.99, "HSE06": -1.09, "DD-PBE0": -2.16, "HISS": -1.92, "HSE06, relaxed": -1.18}, {"member": "cell 5, site 109", "note": "Its own metals are InGaZn. A form of it settled lower while its hops were searched.", "r²SCAN": -1.4, "HSE06": -1.5, "DD-PBE0": -2.54, "HISS": -2.28, "HSE06, relaxed": -1.6}, {"member": "cell 5, site 151", "note": "Its own metals are InGaZn. A form of it settled lower while its hops were searched.", "r²SCAN": -1.4, "HSE06": -1.5, "DD-PBE0": -2.54, "HISS": -2.28, "HSE06, relaxed": -1.6}, {"member": "cell 6, site 159", "note": "Its own metals are GaZn2.", "r²SCAN": -1.3, "HSE06": -1.54, "DD-PBE0": -2.57, "HISS": -2.39, "HSE06, relaxed": -1.64}, {"member": "cell 6, site 94", "note": "Its own metals are Ga2Zn.", "r²SCAN": -1.83, "HSE06": -1.99, "DD-PBE0": -3.07, "HISS": -2.88, "HSE06, relaxed": -2.1}, {"member": "cell 7, site 142", "note": "Its own metals are In2Zn2. A form of it settled lower while its hops were searched.", "r²SCAN": -1.43, "HSE06": -1.74, "DD-PBE0": -2.85, "HISS": -2.76}, {"member": "cell 7, site 77", "note": "Its own metals are In2Zn2.", "r²SCAN": -1.28, "HSE06": -1.42, "DD-PBE0": -2.5, "HISS": -2.3, "HSE06, relaxed": -1.53}, {"member": "cell 8, site 117", "note": "Its own metals are InZn2.", "r²SCAN": -1.24, "HSE06": -1.37, "DD-PBE0": -2.32, "HISS": -1.97, "HSE06, relaxed": -1.45}, {"member": "cell 8, site 75", "note": "Its own metals are InGa2. A form of it settled lower while its hops were searched.", "r²SCAN": -0.83, "HSE06": -0.83, "DD-PBE0": -1.84, "HISS": -1.42, "HSE06, relaxed": -0.89}], "agreement": {"margin": 0.05, "all methods": {"on_each_member's_sign": {"agree": 16, "disagree": 0}, "on_each_pair's_order": {"agree": 99, "disagree": 7, "too_close_to_tell": 14}}, "HSE06 against r²SCAN": {"on_each_member's_sign": {"agree": 16, "disagree": 0}, "on_each_pair's_order": {"agree": 109, "disagree": 2, "too_close_to_tell": 9}, "mean_difference": -0.167, "mean_absolute_difference_as_percent_of_the_mean_size": 14.3, "mean_absolute_difference_in_changes_between_members_as_percent_of_their_mean_size": 25.1}, "DD-PBE0 against r²SCAN": {"on_each_member's_sign": {"agree": 16, "disagree": 0}, "on_each_pair's_order": {"agree": 105, "disagree": 2, "too_close_to_tell": 13}, "mean_difference": -1.21, "mean_absolute_difference_as_percent_of_the_mean_size": 103.5, "mean_absolute_difference_in_changes_between_members_as_percent_of_their_mean_size": 33.3}, "HISS against r²SCAN": {"on_each_member's_sign": {"agree": 16, "disagree": 0}, "on_each_pair's_order": {"agree": 99, "disagree": 7, "too_close_to_tell": 14}, "mean_difference": -0.964, "mean_absolute_difference_as_percent_of_the_mean_size": 82.7, "mean_absolute_difference_in_changes_between_members_as_percent_of_their_mean_size": 51.5}, "HSE06, relaxed against r²SCAN": {"on_each_member's_sign": {"agree": 13, "disagree": 0}, "on_each_pair's_order": {"agree": 71, "disagree": 0, "too_close_to_tell": 7}, "mean_difference": -0.239, "mean_absolute_difference_as_percent_of_the_mean_size": 21.2, "mean_absolute_difference_in_changes_between_members_as_percent_of_their_mean_size": 21.7}}}, {"quantity": "the level (−1/−2) from the conduction edge, in eV", "methods_and_checks": ["Plane-wave PAW DFT in our DFT code, in periodic amorphous cells of about 72 metal atoms that a learned potential quenched and r²SCAN relaxed. r²SCAN found the structures, and the hybrids are single points there. DD-PBE0 has 1/ε∞ of exact exchange, and HISS is a double range-separated hybrid. Each site is an O that was chosen at random, apart from its cell's others. \"HSE06, relaxed\" is no single point, but has each structure converged again in HSE06. At each charge DFT relaxed starting structures about the site. Where a first round of those gave a form of the wanted sort, with an even number of electrons, a learned potential proposed more. The lowest form of that sort was taken, which needn't be the lowest in the cell. Where hops were searched, it then settled, step by step, into any lower minimum that it reaches with its charge kept, either over less than 0.2 eV or, if that minimum is no hop away, by a way no higher than its lowest hop. The film wasn't annealed about it. At −2 the added O is an oxide ion like the rest, and is taken to be the one that is left over when all O are matched to the perfect film's sites by the least movement. At 0 two O are bonded, as a peroxide. The first starts lay within about 3.5 Å of the chosen O, and were followed wherever they relaxed to. The charge −1, which has one hole within 4.2 Å of the added O, was searched from their forms. A single hole counts as trapped if two atoms have at least 0.45 of its spin in r²SCAN, by Hirshfeld's moments. r²SCAN tends to spread a hole, and to distort the film too little about it. It may find none where a hybrid would, and the hybrids' single points may bind one too weakly. That, or a missed form, would make the correlation energy U too low. So a hole was also relaxed in HSE06 directly, with the metals pushed back from one O near the defect, and the spin set there. It began from r²SCAN's lowest minimum, or from the form with no hole, and r²SCAN's starts may include its result. In \"HSE06, relaxed\", levels and comparisons between sites take the lower of the two forms, unless that hole went over 4.2 Å away. Where it's over 0.1 eV the lower, those comparisons leave out the other methods' values that involve this charge, as a film's means always do. They leave out those values in every method where HSE06's hole didn't stay at the defect, and r²SCAN's lies over 0.2 eV above one that spread or went elsewhere. A formation energy has the Fermi level at the same method's conduction edge, counts O from ½O₂ at rest, and has Kumagai and Oba's correction for a charge's images. A level (q/q′) is the Fermi level at which those charges' lowest forms tie. Unless they say otherwise, levels are counted from the same method's conduction edge in the perfect cell, with its atoms at rest, so a positive one is in the band. The valence edge is that cell's highest filled level, and a level under it means that the holes would rather be in the band. Two charges' forms may lie at different places, and what is calculated from both then includes the energy of that move. A site that has no such form, as one that traps nothing, has no value. At 30 sites of ten such defects in three compositions, r²SCAN's search was repeated with up to twice the starts and other random shakes. Of their 55 forms, 51 kept their energy within 0.05 eV. The other four differed by 0.3 to 0.5 eV (20 to 35% of r²SCAN's mean gap), two each way, so a search can miss a lower form. In cells four times as large, relaxed again in r²SCAN at the lower cutoff and with no new search, 55 formation energies moved by 0.13 eV, and 39 levels by 0.12 (root mean squares; both about 9% of that gap). Those of charged added O, of two holes and of two trapped electrons moved by up to 0.5. At the same structures, 16 r²SCAN levels differed in VASP by 0.04 eV, and 47 formation energies by 0.08 (root mean squares; 3 and 6% of that gap). From each method's conduction edge, 27 two-electron levels of added O, and of N, F or Cl in an O's place, lay on average 0.60 eV higher in r²SCAN than in the RPA with G₀W₀'s edge, and 0.42 higher in HSE06 (20 and 14% of G₀W₀'s gap). DD-PBE0's and HISS's differed from the RPA's by 2 and 4% of it (root mean squares). No energy or level of this defect in an amorphous film was compared with a measurement, so those and their trends with composition are unchecked. We found no sound measured energy of a peroxide of In, Ga or Zn. In crystals, the enthalpies of making Li₂O₂, SrO₂ and BaO₂ from their metals' oxides and O₂ were compared with measured ones, at 298 K and with r²SCAN's harmonic modes. HSE06's were too high by 0.29 eV for each added O (a root mean square; 49% of their size), which misses our bar of 0.2 eV, DD-PBE0's by 49%, HISS's by 41% and r²SCAN's by 27%. HSE06's changes between metals were off by 17% of the measured changes, within our bar of 50%. HSE06's gap of amorphous InGaZnO₄ is 21% under measured ones, and DD-PBE0's and HISS's are 8 to 9% over."], "members": [{"member": "cell 1, site 167", "note": "A form of it settled lower while its hops were searched.", "r²SCAN": -1.24, "HSE06": -1.74, "DD-PBE0": -2.3, "HISS": -2.23, "HSE06, relaxed": -1.71}, {"member": "cell 2, site 117", "r²SCAN": -0.71, "HSE06": -1.03, "DD-PBE0": -1.51, "HISS": -1.33, "HSE06, relaxed": -1.06}, {"member": "cell 2, site 87", "r²SCAN": -0.89, "HSE06": -1.2, "DD-PBE0": -1.69, "HISS": -1.54, "HSE06, relaxed": -1.25}, {"member": "cell 3, site 140", "r²SCAN": -1.29, "HSE06": -1.65, "DD-PBE0": -2.2, "HISS": -2.16, "HSE06, relaxed": -1.72}, {"member": "cell 3, site 156", "note": "Its charges' forms lie 4.4 Å apart.", "r²SCAN": -0.92, "HSE06": -1.17, "DD-PBE0": -1.67, "HISS": -1.58}, {"member": "cell 4, site 124", "note": "A form of it settled lower while its hops were searched.", "r²SCAN": -1.18, "HSE06": -1.49, "DD-PBE0": -1.93, "HISS": -1.68, "HSE06, relaxed": -1.53}, {"member": "cell 4, site 93", "note": "A form of it settled lower while its hops were searched.", "r²SCAN": -0.9, "HSE06": -1.28, "DD-PBE0": -1.8, "HISS": -1.62, "HSE06, relaxed": -1.31}, {"member": "cell 5, site 109", "note": "A form of it settled lower while its hops were searched.", "r²SCAN": -1.6, "HSE06": -1.99, "DD-PBE0": -2.5, "HISS": -2.32, "HSE06, relaxed": -2.01}, {"member": "cell 5, site 151", "note": "A form of it settled lower while its hops were searched.", "r²SCAN": -1.6, "HSE06": -1.98, "DD-PBE0": -2.49, "HISS": -2.31, "HSE06, relaxed": -2.01}, {"member": "cell 6, site 159", "HSE06, relaxed": -1.86}, {"member": "cell 6, site 94", "r²SCAN": -1.33, "HSE06": -1.84, "DD-PBE0": -2.45, "HISS": -2.44, "HSE06, relaxed": -1.84}, {"member": "cell 7, site 77", "note": "Its charges' forms lie 2.3 Å apart.", "r²SCAN": -1.24, "HSE06": -1.67, "DD-PBE0": -2.25, "HISS": -2.21, "HSE06, relaxed": -1.64}, {"member": "cell 8, site 117", "r²SCAN": -1.12, "HSE06": -1.56, "DD-PBE0": -2.08, "HISS": -1.97, "HSE06, relaxed": -1.6}, {"member": "cell 8, site 75", "note": "Its charges' forms lie 2.1 Å apart. A form of it settled lower while its hops were searched.", "r²SCAN": -1.26, "HSE06": -1.38, "DD-PBE0": -1.86, "HISS": -1.57, "HSE06, relaxed": -1.4}], "agreement": {"margin": 0.05, "all methods": {"on_each_member's_sign": {"agree": 13, "disagree": 0}, "on_each_pair's_order": {"agree": 58, "disagree": 5, "too_close_to_tell": 15}}, "HSE06 against r²SCAN": {"on_each_member's_sign": {"agree": 13, "disagree": 0}, "on_each_pair's_order": {"agree": 64, "disagree": 3, "too_close_to_tell": 11}, "mean_difference": -0.362, "mean_absolute_difference_as_percent_of_the_mean_size": 30.8, "mean_absolute_difference_in_changes_between_members_as_percent_of_their_mean_size": 38.4}, "DD-PBE0 against r²SCAN": {"on_each_member's_sign": {"agree": 13, "disagree": 0}, "on_each_pair's_order": {"agree": 62, "disagree": 3, "too_close_to_tell": 13}, "mean_difference": -0.881, "mean_absolute_difference_as_percent_of_the_mean_size": 74.9, "mean_absolute_difference_in_changes_between_members_as_percent_of_their_mean_size": 53.2}, "HISS against r²SCAN": {"on_each_member's_sign": {"agree": 13, "disagree": 0}, "on_each_pair's_order": {"agree": 59, "disagree": 5, "too_close_to_tell": 14}, "mean_difference": -0.745, "mean_absolute_difference_as_percent_of_the_mean_size": 63.4, "mean_absolute_difference_in_changes_between_members_as_percent_of_their_mean_size": 80.4}, "HSE06, relaxed against r²SCAN": {"on_each_member's_sign": {"agree": 12, "disagree": 0}, "on_each_pair's_order": {"agree": 53, "disagree": 3, "too_close_to_tell": 10}, "mean_difference": -0.393, "mean_absolute_difference_as_percent_of_the_mean_size": 32.9, "mean_absolute_difference_in_changes_between_members_as_percent_of_their_mean_size": 31.9}}}, {"quantity": "the level (−1/−2) over the valence edge, in eV", "methods_and_checks": ["Plane-wave PAW DFT in our DFT code, in periodic amorphous cells of about 72 metal atoms that a learned potential quenched and r²SCAN relaxed. r²SCAN found the structures, and the hybrids are single points there. DD-PBE0 has 1/ε∞ of exact exchange, and HISS is a double range-separated hybrid. Each site is an O that was chosen at random, apart from its cell's others. \"HSE06, relaxed\" is no single point, but has each structure converged again in HSE06. At each charge DFT relaxed starting structures about the site. Where a first round of those gave a form of the wanted sort, with an even number of electrons, a learned potential proposed more. The lowest form of that sort was taken, which needn't be the lowest in the cell. Where hops were searched, it then settled, step by step, into any lower minimum that it reaches with its charge kept, either over less than 0.2 eV or, if that minimum is no hop away, by a way no higher than its lowest hop. The film wasn't annealed about it. At −2 the added O is an oxide ion like the rest, and is taken to be the one that is left over when all O are matched to the perfect film's sites by the least movement. At 0 two O are bonded, as a peroxide. The first starts lay within about 3.5 Å of the chosen O, and were followed wherever they relaxed to. The charge −1, which has one hole within 4.2 Å of the added O, was searched from their forms. A single hole counts as trapped if two atoms have at least 0.45 of its spin in r²SCAN, by Hirshfeld's moments. r²SCAN tends to spread a hole, and to distort the film too little about it. It may find none where a hybrid would, and the hybrids' single points may bind one too weakly. That, or a missed form, would make the correlation energy U too low. So a hole was also relaxed in HSE06 directly, with the metals pushed back from one O near the defect, and the spin set there. It began from r²SCAN's lowest minimum, or from the form with no hole, and r²SCAN's starts may include its result. In \"HSE06, relaxed\", levels and comparisons between sites take the lower of the two forms, unless that hole went over 4.2 Å away. Where it's over 0.1 eV the lower, those comparisons leave out the other methods' values that involve this charge, as a film's means always do. They leave out those values in every method where HSE06's hole didn't stay at the defect, and r²SCAN's lies over 0.2 eV above one that spread or went elsewhere. A formation energy has the Fermi level at the same method's conduction edge, counts O from ½O₂ at rest, and has Kumagai and Oba's correction for a charge's images. A level (q/q′) is the Fermi level at which those charges' lowest forms tie. Unless they say otherwise, levels are counted from the same method's conduction edge in the perfect cell, with its atoms at rest, so a positive one is in the band. The valence edge is that cell's highest filled level, and a level under it means that the holes would rather be in the band. Two charges' forms may lie at different places, and what is calculated from both then includes the energy of that move. A site that has no such form, as one that traps nothing, has no value. At 30 sites of ten such defects in three compositions, r²SCAN's search was repeated with up to twice the starts and other random shakes. Of their 55 forms, 51 kept their energy within 0.05 eV. The other four differed by 0.3 to 0.5 eV (20 to 35% of r²SCAN's mean gap), two each way, so a search can miss a lower form. In cells four times as large, relaxed again in r²SCAN at the lower cutoff and with no new search, 55 formation energies moved by 0.13 eV, and 39 levels by 0.12 (root mean squares; both about 9% of that gap). Those of charged added O, of two holes and of two trapped electrons moved by up to 0.5. At the same structures, 16 r²SCAN levels differed in VASP by 0.04 eV, and 47 formation energies by 0.08 (root mean squares; 3 and 6% of that gap). From each method's conduction edge, 27 two-electron levels of added O, and of N, F or Cl in an O's place, lay on average 0.60 eV higher in r²SCAN than in the RPA with G₀W₀'s edge, and 0.42 higher in HSE06 (20 and 14% of G₀W₀'s gap). DD-PBE0's and HISS's differed from the RPA's by 2 and 4% of it (root mean squares). No energy or level of this defect in an amorphous film was compared with a measurement, so those and their trends with composition are unchecked. We found no sound measured energy of a peroxide of In, Ga or Zn. In crystals, the enthalpies of making Li₂O₂, SrO₂ and BaO₂ from their metals' oxides and O₂ were compared with measured ones, at 298 K and with r²SCAN's harmonic modes. HSE06's were too high by 0.29 eV for each added O (a root mean square; 49% of their size), which misses our bar of 0.2 eV, DD-PBE0's by 49%, HISS's by 41% and r²SCAN's by 27%. HSE06's changes between metals were off by 17% of the measured changes, within our bar of 50%. HSE06's gap of amorphous InGaZnO₄ is 21% under measured ones, and DD-PBE0's and HISS's are 8 to 9% over."], "members": [{"member": "cell 1, site 167", "note": "A form of it settled lower while its hops were searched.", "r²SCAN": 0.26, "HSE06": 0.92, "DD-PBE0": 1.61, "HISS": 1.31, "HSE06, relaxed": 1.02}, {"member": "cell 2, site 117", "r²SCAN": 0.56, "HSE06": 1.39, "DD-PBE0": 2.15, "HISS": 1.96, "HSE06, relaxed": 1.42}, {"member": "cell 2, site 87", "r²SCAN": 0.38, "HSE06": 1.21, "DD-PBE0": 1.97, "HISS": 1.74, "HSE06, relaxed": 1.24}, {"member": "cell 3, site 140", "r²SCAN": -0.04, "HSE06": 0.7, "DD-PBE0": 1.4, "HISS": 1.06, "HSE06, relaxed": 0.67}, {"member": "cell 3, site 156", "note": "Its charges' forms lie 4.4 Å apart.", "r²SCAN": 0.33, "HSE06": 1.19, "DD-PBE0": 1.94, "HISS": 1.64}, {"member": "cell 4, site 124", "note": "A form of it settled lower while its hops were searched.", "r²SCAN": 0.37, "HSE06": 1.17, "DD-PBE0": 1.97, "HISS": 1.85, "HSE06, relaxed": 1.2}, {"member": "cell 4, site 93", "note": "A form of it settled lower while its hops were searched.", "r²SCAN": 0.66, "HSE06": 1.38, "DD-PBE0": 2.11, "HISS": 1.91, "HSE06, relaxed": 1.42}, {"member": "cell 5, site 109", "note": "A form of it settled lower while its hops were searched.", "r²SCAN": -0.25, "HSE06": 0.5, "DD-PBE0": 1.24, "HISS": 1.06, "HSE06, relaxed": 0.53}, {"member": "cell 5, site 151", "note": "A form of it settled lower while its hops were searched.", "r²SCAN": -0.25, "HSE06": 0.5, "DD-PBE0": 1.24, "HISS": 1.07, "HSE06, relaxed": 0.53}, {"member": "cell 6, site 159", "HSE06, relaxed": 0.78}, {"member": "cell 6, site 94", "r²SCAN": 0.08, "HSE06": 0.71, "DD-PBE0": 1.36, "HISS": 1.01, "HSE06, relaxed": 0.79}, {"member": "cell 7, site 77", "note": "Its charges' forms lie 2.3 Å apart.", "r²SCAN": 0.11, "HSE06": 0.8, "DD-PBE0": 1.47, "HISS": 1.15, "HSE06, relaxed": 0.85}, {"member": "cell 8, site 117", "r²SCAN": 0.34, "HSE06": 1.03, "DD-PBE0": 1.76, "HISS": 1.5, "HSE06, relaxed": 1.05}, {"member": "cell 8, site 75", "note": "Its charges' forms lie 2.1 Å apart. A form of it settled lower while its hops were searched.", "r²SCAN": 0.2, "HSE06": 1.21, "DD-PBE0": 1.98, "HISS": 1.91, "HSE06, relaxed": 1.25}], "agreement": {"margin": 0.05, "all methods": {"on_each_member's_sign": {"agree": 10, "disagree": 2, "too_close_to_tell": 1}, "on_each_pair's_order": {"agree": 56, "disagree": 6, "too_close_to_tell": 16}}, "HSE06 against r²SCAN": {"on_each_member's_sign": {"agree": 10, "disagree": 2, "too_close_to_tell": 1}, "on_each_pair's_order": {"agree": 63, "disagree": 2, "too_close_to_tell": 13}, "mean_difference": 0.766, "mean_absolute_difference_as_percent_of_the_mean_size": 260.1, "mean_absolute_difference_in_changes_between_members_as_percent_of_their_mean_size": 35.0}, "DD-PBE0 against r²SCAN": {"on_each_member's_sign": {"agree": 10, "disagree": 2, "too_close_to_tell": 1}, "on_each_pair's_order": {"agree": 63, "disagree": 2, "too_close_to_tell": 13}, "mean_difference": 1.5, "mean_absolute_difference_as_percent_of_the_mean_size": 507.8, "mean_absolute_difference_in_changes_between_members_as_percent_of_their_mean_size": 48.3}, "HISS against r²SCAN": {"on_each_member's_sign": {"agree": 10, "disagree": 2, "too_close_to_tell": 1}, "on_each_pair's_order": {"agree": 57, "disagree": 6, "too_close_to_tell": 15}, "mean_difference": 1.26, "mean_absolute_difference_as_percent_of_the_mean_size": 428.7, "mean_absolute_difference_in_changes_between_members_as_percent_of_their_mean_size": 74.6}, "HSE06, relaxed against r²SCAN": {"on_each_member's_sign": {"agree": 9, "disagree": 2, "too_close_to_tell": 1}, "on_each_pair's_order": {"agree": 55, "disagree": 2, "too_close_to_tell": 9}, "mean_difference": 0.796, "mean_absolute_difference_as_percent_of_the_mean_size": 272.9, "mean_absolute_difference_in_changes_between_members_as_percent_of_their_mean_size": 29.7}}}, {"quantity": "the correlation energy U, which is the second electron's level less the first's, in eV", "methods_and_checks": ["Plane-wave PAW DFT in our DFT code, in periodic amorphous cells of about 72 metal atoms that a learned potential quenched and r²SCAN relaxed. r²SCAN found the structures, and the hybrids are single points there. DD-PBE0 has 1/ε∞ of exact exchange, and HISS is a double range-separated hybrid. Each site is an O that was chosen at random, apart from its cell's others. \"HSE06, relaxed\" is no single point, but has each structure converged again in HSE06. At each charge DFT relaxed starting structures about the site. Where a first round of those gave a form of the wanted sort, with an even number of electrons, a learned potential proposed more. The lowest form of that sort was taken, which needn't be the lowest in the cell. Where hops were searched, it then settled, step by step, into any lower minimum that it reaches with its charge kept, either over less than 0.2 eV or, if that minimum is no hop away, by a way no higher than its lowest hop. The film wasn't annealed about it. At −2 the added O is an oxide ion like the rest, and is taken to be the one that is left over when all O are matched to the perfect film's sites by the least movement. At 0 two O are bonded, as a peroxide. The first starts lay within about 3.5 Å of the chosen O, and were followed wherever they relaxed to. The charge −1, which has one hole within 4.2 Å of the added O, was searched from their forms. A single hole counts as trapped if two atoms have at least 0.45 of its spin in r²SCAN, by Hirshfeld's moments. r²SCAN tends to spread a hole, and to distort the film too little about it. It may find none where a hybrid would, and the hybrids' single points may bind one too weakly. That, or a missed form, would make the correlation energy U too low. So a hole was also relaxed in HSE06 directly, with the metals pushed back from one O near the defect, and the spin set there. It began from r²SCAN's lowest minimum, or from the form with no hole, and r²SCAN's starts may include its result. In \"HSE06, relaxed\", levels and comparisons between sites take the lower of the two forms, unless that hole went over 4.2 Å away. Where it's over 0.1 eV the lower, those comparisons leave out the other methods' values that involve this charge, as a film's means always do. They leave out those values in every method where HSE06's hole didn't stay at the defect, and r²SCAN's lies over 0.2 eV above one that spread or went elsewhere. A formation energy has the Fermi level at the same method's conduction edge, counts O from ½O₂ at rest, and has Kumagai and Oba's correction for a charge's images. A level (q/q′) is the Fermi level at which those charges' lowest forms tie. Unless they say otherwise, levels are counted from the same method's conduction edge in the perfect cell, with its atoms at rest, so a positive one is in the band. The valence edge is that cell's highest filled level, and a level under it means that the holes would rather be in the band. Two charges' forms may lie at different places, and what is calculated from both then includes the energy of that move. A site that has no such form, as one that traps nothing, has no value. At 30 sites of ten such defects in three compositions, r²SCAN's search was repeated with up to twice the starts and other random shakes. Of their 55 forms, 51 kept their energy within 0.05 eV. The other four differed by 0.3 to 0.5 eV (20 to 35% of r²SCAN's mean gap), two each way, so a search can miss a lower form. In cells four times as large, relaxed again in r²SCAN at the lower cutoff and with no new search, 55 formation energies moved by 0.13 eV, and 39 levels by 0.12 (root mean squares; both about 9% of that gap). Those of charged added O, of two holes and of two trapped electrons moved by up to 0.5. At the same structures, 16 r²SCAN levels differed in VASP by 0.04 eV, and 47 formation energies by 0.08 (root mean squares; 3 and 6% of that gap). From each method's conduction edge, 27 two-electron levels of added O, and of N, F or Cl in an O's place, lay on average 0.60 eV higher in r²SCAN than in the RPA with G₀W₀'s edge, and 0.42 higher in HSE06 (20 and 14% of G₀W₀'s gap). DD-PBE0's and HISS's differed from the RPA's by 2 and 4% of it (root mean squares). No energy or level of this defect in an amorphous film was compared with a measurement, so those and their trends with composition are unchecked. We found no sound measured energy of a peroxide of In, Ga or Zn. In crystals, the enthalpies of making Li₂O₂, SrO₂ and BaO₂ from their metals' oxides and O₂ were compared with measured ones, at 298 K and with r²SCAN's harmonic modes. HSE06's were too high by 0.29 eV for each added O (a root mean square; 49% of their size), which misses our bar of 0.2 eV, DD-PBE0's by 49%, HISS's by 41% and r²SCAN's by 27%. HSE06's changes between metals were off by 17% of the measured changes, within our bar of 50%. HSE06's gap of amorphous InGaZnO₄ is 21% under measured ones, and DD-PBE0's and HISS's are 8 to 9% over."], "members": [{"member": "cell 1, site 167", "note": "A form of it settled lower while its hops were searched.", "r²SCAN": -0.35, "HSE06": -0.92, "DD-PBE0": -1.0, "HISS": -1.13, "HSE06, relaxed": -0.82}, {"member": "cell 2, site 117", "note": "Its charges' forms lie up to 8.1 Å apart.", "r²SCAN": -0.16, "HSE06": -0.54, "DD-PBE0": -0.5, "HISS": -0.48, "HSE06, relaxed": -0.53}, {"member": "cell 2, site 87", "note": "Its charges' forms lie up to 6.4 Å apart.", "r²SCAN": -0.39, "HSE06": -0.66, "DD-PBE0": -0.62, "HISS": -0.57, "HSE06, relaxed": -0.66}, {"member": "cell 3, site 140", "note": "Its charges' forms lie up to 4.4 Å apart.", "r²SCAN": -0.88, "HSE06": -0.96, "DD-PBE0": -0.94, "HISS": -1.01, "HSE06, relaxed": -1.01}, {"member": "cell 3, site 156", "note": "Its charges' forms lie up to 4.4 Å apart.", "r²SCAN": -0.13, "HSE06": -0.4, "DD-PBE0": -0.39, "HISS": -0.51}, {"member": "cell 4, site 124", "note": "Its charges' forms lie up to 6.4 Å apart. A form of it settled lower while its hops were searched.", "r²SCAN": -0.52, "HSE06": -0.88, "DD-PBE0": -0.79, "HISS": -0.65, "HSE06, relaxed": -0.88}, {"member": "cell 4, site 93", "note": "Its charges' forms lie up to 2.2 Å apart. A form of it settled lower while its hops were searched.", "r²SCAN": -0.07, "HSE06": -0.52, "DD-PBE0": -0.47, "HISS": -0.4, "HSE06, relaxed": -0.52}, {"member": "cell 5, site 109", "note": "Its charges' forms lie up to 6.9 Å apart. A form of it settled lower while its hops were searched.", "r²SCAN": -1.16, "HSE06": -1.73, "DD-PBE0": -1.76, "HISS": -1.77, "HSE06, relaxed": -1.69}, {"member": "cell 5, site 151", "note": "Its charges' forms lie up to 6.8 Å apart. A form of it settled lower while its hops were searched.", "r²SCAN": -1.17, "HSE06": -1.66, "DD-PBE0": -1.67, "HISS": -1.63, "HSE06, relaxed": -1.62}, {"member": "cell 6, site 159", "note": "Its charges' forms lie up to 6.2 Å apart.", "HSE06, relaxed": -0.78}, {"member": "cell 6, site 94", "note": "Its charges' forms lie up to 4.8 Å apart.", "r²SCAN": -0.21, "HSE06": -1.0, "DD-PBE0": -1.19, "HISS": -1.46, "HSE06, relaxed": -0.92}, {"member": "cell 7, site 77", "note": "Its charges' forms lie up to 2.3 Å apart.", "r²SCAN": -0.45, "HSE06": -0.96, "DD-PBE0": -1.04, "HISS": -1.15, "HSE06, relaxed": -0.81}, {"member": "cell 8, site 117", "note": "Its charges' forms lie up to 2.3 Å apart.", "r²SCAN": -0.32, "HSE06": -0.9, "DD-PBE0": -1.01, "HISS": -1.18, "HSE06, relaxed": -0.89}, {"member": "cell 8, site 75", "note": "Its charges' forms lie up to 2.5 Å apart. A form of it settled lower while its hops were searched.", "r²SCAN": -0.71, "HSE06": -0.75, "DD-PBE0": -0.69, "HISS": -0.52, "HSE06, relaxed": -0.72}], "agreement": {"margin": 0.05, "all methods": {"on_each_member's_sign": {"agree": 13, "disagree": 0}, "on_each_pair's_order": {"agree": 48, "disagree": 20, "too_close_to_tell": 10}}, "HSE06 against r²SCAN": {"on_each_member's_sign": {"agree": 13, "disagree": 0}, "on_each_pair's_order": {"agree": 53, "disagree": 12, "too_close_to_tell": 13}, "mean_difference": -0.412, "mean_absolute_difference_as_percent_of_the_mean_size": 82.2, "mean_absolute_difference_in_changes_between_members_as_percent_of_their_mean_size": 57.2}, "DD-PBE0 against r²SCAN": {"on_each_member's_sign": {"agree": 13, "disagree": 0}, "on_each_pair's_order": {"agree": 51, "disagree": 19, "too_close_to_tell": 8}, "mean_difference": -0.427, "mean_absolute_difference_as_percent_of_the_mean_size": 85.7, "mean_absolute_difference_in_changes_between_members_as_percent_of_their_mean_size": 76.1}, "HISS against r²SCAN": {"on_each_member's_sign": {"agree": 13, "disagree": 0}, "on_each_pair's_order": {"agree": 50, "disagree": 18, "too_close_to_tell": 10}, "mean_difference": -0.457, "mean_absolute_difference_as_percent_of_the_mean_size": 96.9, "mean_absolute_difference_in_changes_between_members_as_percent_of_their_mean_size": 103.2}, "HSE06, relaxed against r²SCAN": {"on_each_member's_sign": {"agree": 12, "disagree": 0}, "on_each_pair's_order": {"agree": 47, "disagree": 10, "too_close_to_tell": 9}, "mean_difference": -0.39, "mean_absolute_difference_as_percent_of_the_mean_size": 73.2, "mean_absolute_difference_in_changes_between_members_as_percent_of_their_mean_size": 50.8}}}]}